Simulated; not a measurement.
{"material": "Ta in Pd at 600 K", "family": "solutes at the grain boundaries of liners, plugs and other chip metals", "design": {"metal": "Pd", "solute": "Ta", "kelvin": 600}, "subject": "A solute's segregation to high-angle grain boundaries of a metal", "method": "The DFT code: r²SCAN with PAW at 420 eV and Gaussian smearing of 0.2 eV, extrapolated to none, with spin where the host is Co, and a starting spin on solutes that may keep one. One solute lies in a crystal of 96 to 128 atoms, or at one of three high-angle boundaries in a periodic bicrystal of 80 to 112. The learned potential PET-OMat (or PET-MAD, for Ti, and for O and F in Co, Mo and W) picks up to four sites at each, and DFT relaxes them. The boundaries' widths, the harmonic vibrations and the thermal expansion come from such a potential. White and Coghlan's isotherm combines the sites. Each energy is corrected, from DFT's stress, for the strain that the cell would release if the grain could swell or the boundary widen. The boundary's stiffness is the potential's.", "check_against_measurements": {"summary": "No usable free energy of one solute was found measured in any of these metals, so the checks are on others. On fourteen pairs in Cu, Ni, Al, Pt and Nb, the change between two solutes was 0.28 eV off, against 0.46 for predicting no change, and on ten in Fe it was 0.55 against 0.35, mostly since P and S were 1.1 and 0.7 eV too strong, with nearly every large change in the right direction. The measured values were about 0.6 of ours, so the error grows with the strength. Four pairs in hcp metals were checked, which is too few for a verdict. Ca and Y in Mg (−0.37 and −0.25 eV) were near the −0.32 and −0.27 that we derived from single boundaries' profiles (Mouhib 2024, whose own value from the peak is about −0.16, and Robson 2016). Co and Cr in Zr were too strong by 1.2 and 0.5 eV, against tracer diffusion's −0.07 and 0 (Corvalán Moya 2007), and the cause is unchecked. In an as-grown Ru film, which needn't be at equilibrium, one impurity that segregates in our calculation wasn't enriched at the boundaries (Wang and co-workers). Nothing checks the deepest site or the added volume, and the clean boundaries' energies, which the reports print, failed a check against hot metals, by threefold in W and Mo.", "properties": {"free energy of segregation to the boundaries": {"bar": "unchecked", "least_change_taken_as_resolved": "0.7 eV"}}, "failed": {"a clean boundary's energy": "an error in a change of 0.60 in the logarithm, against a bar of 0.30 and 0.50 for predicting no change"}}, "limits": "Three ordered boundaries stand for a polycrystal's. The sites fill independently, so solutes neither attract nor repel one another, beyond their own images 5 to 10 Å away. Whether the solute would dissolve or precipitate isn't tested. A site is set aside if the boundary rebuilds around it and stays so without the solute. In the small cell one grain can slide about 1 Å towards a solute. Such sites are kept, and their number is rough. A solute with no preference comes out near −0.05 eV, since the sites that are counted can make several monolayers. The boundaries in Ti, hcp Co and Au include twins or other boundaries of low energy, since some that are more general rebuild in the potential. r²SCAN in the DFT code gives hcp Co a fault of −75 mJ/m², against a measured 27 (Korner 1983), and magnetises Pd, which is held nonmagnetic here. The causes are unchecked. A solute with spin starts from one state in each cell, and no lower one is sought. In test cells of non-magnetic metals, of which only Cu's had a grain boundary, other starts lowered none by more than 0.13 eV, except Co in Au (0.7 eV). At the twist boundaries of Ti and hcp Co, the k-mesh lacks some of the cell's symmetry along its long axis, which the DFT code may warn of. The effect wasn't measured.", "values": [{"property": "volume that one dissolved atom adds", "value": 1.225, "unit": "Å³"}, {"property": "free energy of segregation to the boundaries", "value": -0.005, "unit": "eV"}, {"property": "segregation energy at the deepest site that was calculated", "value": -0.159, "unit": "eV"}], "free_energy_of_segregation_eV_by_kelvin": {"400": -0.031, "500": -0.017, "600": -0.005, "700": 0.004, "800": 0.012, "900": 0.019}, "report": "Pd is fcc here, with a = 3.908 Å and a bulk modulus of 184 GPa.\nIn the grain, Ta (in place of one Pd, 12 neighbours at 2.73 Å and the next at 3.91) changes the volume by +1.22 Å³, or +8% of one Pd atom's. The learned potential PET-OMat relaxed that cell, and r²SCAN's forces on it were too small to ask for a further step.\nThe energy to move one Ta from the grain to each site, without vibrations, so that a negative one attracts it. The learned potential PET-OMat picked and first relaxed these sites, and r²SCAN in the DFT code relaxed them further wherever its forces asked for that. A site's number names a place in that clean boundary, and is the same for every solute in this metal. Its count can take in other sites that are nearly alike.\n  Σ5(210) tilt, clean 0.96 J/m² at 0 K:\n    -0.16 eV, counted as 11.7 sites/nm² (in place of one Pd, 0.2 Å from site 1, 9 neighbours at 2.41–2.72 Å and the next at 3.19)\n    +0.04 eV, counted as 11.7 sites/nm² (in place of one Pd, 0.0 Å from site 6, 12 neighbours at 2.64–2.84 Å and the next at 3.81)\n    +0.06 eV, counted as 11.7 sites/nm² (in place of one Pd, 0.1 Å from site 8, with like sites only 2.73 Å apart, 12 neighbours at 2.62–2.80 Å and the next at 3.87)\n    +0.36 eV, counted as 5.9 sites/nm² (interstitial, 10 neighbours at 2.41–2.79 Å and the next at 3.53)\n  Σ9(221) tilt, clean 0.80 J/m² at 0 K:\n    -0.08 eV, counted as 4.4 sites/nm² (in place of one Pd, 0.0 Å from site 8, with like sites only 2.76 Å apart, 12 neighbours at 2.68–2.77 Å and the next at 3.88)\n    -0.02 eV, counted as 4.4 sites/nm² (in place of one Pd, 0.0 Å from site 9, with like sites only 2.75 Å apart, 12 neighbours at 2.70–2.79 Å and the next at 3.85)\n    +0.11 eV, counted as 8.7 sites/nm² (in place of one Pd, 0.0 Å from site 10, with like sites only 2.76 Å apart, 12 neighbours at 2.68–2.77 Å and the next at 3.87)\n  Σ5(100) twist, clean 0.73 J/m² at 0 K:\n    -0.05 eV, counted as 21.0 sites/nm² (in place of one Pd, 0.0 Å from site 3, with like sites only 2.72 Å apart, 12 neighbours at 2.67–2.82 Å and the next at 3.87)\n    +0.08 eV, counted as 21.0 sites/nm² (in place of one Pd, 0.1 Å from site 1, with like sites only 2.55 Å apart, 10 neighbours at 2.48–2.92 Å and the next at 3.64)\n    +0.14 eV, counted as 5.2 sites/nm² (in place of one Pd, 0.0 Å from site 4, 12 neighbours at 2.71–2.76 Å and the next at 3.86)\nTo the three boundaries together, at 600 K and a quarter of a monolayer, the free energy of segregation is -0.01 eV. It would be -0.09 without the vibrations and thermal expansion, which are the learned potential's, on the structures that it relaxed.", "cells": [{"cell": "clean grain", "k_mesh": [6, 6, 6], "energy_eV": -754458.8097940629, "stress_GPa": [[-0.1881, 0.0, 0.0], [0.0, -0.1881, -0.0], [0.0, -0.0, -0.1881]], "total_site_moment_bohr_magnetons": 0.0, "start_made_by": "the ideal lattice", "start_angstrom": {"symbols": ["Pd", "Pd", "Pd", "Pd", "Pd", "Pd", "Pd", "Pd", "Pd", "Pd", "Pd", "Pd", "Pd", "Pd", "Pd", "Pd", "Pd", "Pd", "Pd", "Pd", "Pd", "Pd", "Pd", "Pd", "Pd", "Pd", "Pd", "Pd", "Pd", "Pd", "Pd", "Pd", "Pd", "Pd", "Pd", "Pd", "Pd", "Pd", "Pd", "Pd", "Pd", "Pd", "Pd", "Pd", "Pd", "Pd", "Pd", "Pd", "Pd", "Pd", "Pd", "Pd", "Pd", "Pd", "Pd", "Pd", "Pd", "Pd", "Pd", "Pd", "Pd", "Pd", "Pd", "Pd", "Pd", "Pd", "Pd", "Pd", "Pd", "Pd", "Pd", "Pd", "Pd", "Pd", "Pd", "Pd", "Pd", "Pd", "Pd", "Pd", "Pd", "Pd", "Pd", "Pd", "Pd", "Pd", "Pd", "Pd", "Pd", "Pd", "Pd", "Pd", "Pd", "Pd", "Pd", "Pd", "Pd", "Pd", "Pd", "Pd", "Pd", "Pd", "Pd", "Pd", "Pd", "Pd", "Pd", "Pd"], "cell": [[11.7243, 0.0, 0.0], [0.0, 11.7243, 0.0], [0.0, 0.0, 11.7243]], "positions": [[0.0, 0.0, 0.0], [0.0, 1.95405, 1.95405], [1.95405, 0.0, 1.95405], [1.95405, 1.95405, 0.0], [0.0, 0.0, 3.9081], [0.0, 1.95405, 5.86215], [1.95405, 0.0, 5.86215], [1.95405, 1.95405, 3.9081], [0.0, 0.0, 7.8162], [0.0, 1.95405, 9.77025], [1.95405, 0.0, 9.77025], [1.95405, 1.95405, 7.8162], [0.0, 3.9081, 0.0], [0.0, 5.86215, 1.95405], [1.95405, 3.9081, 1.95405], [1.95405, 5.86215, 0.0], [0.0, 3.9081, 3.9081], [0.0, 5.86215, 5.86215], [1.95405, 3.9081, 5.86215], [1.95405, 5.86215, 3.9081], [0.0, 3.9081, 7.8162], [0.0, 5.86215, 9.77025], [1.95405, 3.9081, 9.77025], [1.95405, 5.86215, 7.8162], [0.0, 7.8162, 0.0], [0.0, 9.77025, 1.95405], [1.95405, 7.8162, 1.95405], [1.95405, 9.77025, 0.0], [0.0, 7.8162, 3.9081], [0.0, 9.77025, 5.86215], [1.95405, 7.8162, 5.86215], [1.95405, 9.77025, 3.9081], [0.0, 7.8162, 7.8162], [0.0, 9.77025, 9.77025], [1.95405, 7.8162, 9.77025], [1.95405, 9.77025, 7.8162], [3.9081, 0.0, 0.0], [3.9081, 1.95405, 1.95405], [5.86215, 0.0, 1.95405], [5.86215, 1.95405, 0.0], [3.9081, 0.0, 3.9081], [3.9081, 1.95405, 5.86215], [5.86215, 0.0, 5.86215], [5.86215, 1.95405, 3.9081], [3.9081, 0.0, 7.8162], [3.9081, 1.95405, 9.77025], [5.86215, 0.0, 9.77025], [5.86215, 1.95405, 7.8162], [3.9081, 3.9081, 0.0], [3.9081, 5.86215, 1.95405], [5.86215, 3.9081, 1.95405], [5.86215, 5.86215, 0.0], [3.9081, 3.9081, 3.9081], [3.9081, 5.86215, 5.86215], [5.86215, 3.9081, 5.86215], [5.86215, 5.86215, 3.9081], [3.9081, 3.9081, 7.8162], [3.9081, 5.86215, 9.77025], [5.86215, 3.9081, 9.77025], [5.86215, 5.86215, 7.8162], [3.9081, 7.8162, 0.0], [3.9081, 9.77025, 1.95405], [5.86215, 7.8162, 1.95405], [5.86215, 9.77025, 0.0], [3.9081, 7.8162, 3.9081], [3.9081, 9.77025, 5.86215], [5.86215, 7.8162, 5.86215], [5.86215, 9.77025, 3.9081], [3.9081, 7.8162, 7.8162], [3.9081, 9.77025, 9.77025], [5.86215, 7.8162, 9.77025], [5.86215, 9.77025, 7.8162], [7.8162, 0.0, 0.0], [7.8162, 1.95405, 1.95405], [9.77025, 0.0, 1.95405], [9.77025, 1.95405, 0.0], [7.8162, 0.0, 3.9081], [7.8162, 1.95405, 5.86215], [9.77025, 0.0, 5.86215], [9.77025, 1.95405, 3.9081], [7.8162, 0.0, 7.8162], [7.8162, 1.95405, 9.77025], [9.77025, 0.0, 9.77025], [9.77025, 1.95405, 7.8162], [7.8162, 3.9081, 0.0], [7.8162, 5.86215, 1.95405], [9.77025, 3.9081, 1.95405], [9.77025, 5.86215, 0.0], [7.8162, 3.9081, 3.9081], [7.8162, 5.86215, 5.86215], [9.77025, 3.9081, 5.86215], [9.77025, 5.86215, 3.9081], [7.8162, 3.9081, 7.8162], [7.8162, 5.86215, 9.77025], [9.77025, 3.9081, 9.77025], [9.77025, 5.86215, 7.8162], [7.8162, 7.8162, 0.0], [7.8162, 9.77025, 1.95405], [9.77025, 7.8162, 1.95405], [9.77025, 9.77025, 0.0], [7.8162, 7.8162, 3.9081], [7.8162, 9.77025, 5.86215], [9.77025, 7.8162, 5.86215], [9.77025, 9.77025, 3.9081], [7.8162, 7.8162, 7.8162], [7.8162, 9.77025, 9.77025], [9.77025, 7.8162, 9.77025], [9.77025, 9.77025, 7.8162]]}, "relaxed_by_dft_angstrom": {"symbols": ["Pd", "Pd", "Pd", "Pd", "Pd", "Pd", "Pd", "Pd", "Pd", "Pd", "Pd", "Pd", "Pd", "Pd", "Pd", "Pd", "Pd", "Pd", "Pd", "Pd", "Pd", "Pd", "Pd", "Pd", "Pd", "Pd", "Pd", "Pd", "Pd", "Pd", "Pd", "Pd", "Pd", "Pd", "Pd", "Pd", "Pd", "Pd", "Pd", "Pd", "Pd", "Pd", "Pd", "Pd", "Pd", "Pd", "Pd", "Pd", "Pd", "Pd", "Pd", "Pd", "Pd", "Pd", "Pd", "Pd", "Pd", "Pd", "Pd", "Pd", "Pd", "Pd", "Pd", "Pd", "Pd", "Pd", "Pd", "Pd", "Pd", "Pd", "Pd", "Pd", "Pd", "Pd", "Pd", "Pd", "Pd", "Pd", "Pd", "Pd", "Pd", "Pd", "Pd", "Pd", "Pd", "Pd", "Pd", "Pd", "Pd", "Pd", "Pd", "Pd", "Pd", "Pd", "Pd", "Pd", "Pd", "Pd", "Pd", "Pd", "Pd", "Pd", "Pd", "Pd", "Pd", "Pd", "Pd", "Pd"], "cell": [[11.7243, 0.0, 0.0], [0.0, 11.7243, 0.0], [0.0, 0.0, 11.7243]], "positions": [[0.0, 0.0, 0.0], [0.0, 1.95405, 1.95405], [1.95405, 0.0, 1.95405], [1.95405, 1.95405, 0.0], [0.0, 0.0, 3.9081], [0.0, 1.95405, 5.86215], [1.95405, 0.0, 5.86215], [1.95405, 1.95405, 3.9081], [0.0, 0.0, 7.8162], [0.0, 1.95405, 9.77025], [1.95405, 0.0, 9.77025], [1.95405, 1.95405, 7.8162], [0.0, 3.9081, 0.0], [0.0, 5.86215, 1.95405], [1.95405, 3.9081, 1.95405], [1.95405, 5.86215, 0.0], [0.0, 3.9081, 3.9081], [0.0, 5.86215, 5.86215], [1.95405, 3.9081, 5.86215], [1.95405, 5.86215, 3.9081], [0.0, 3.9081, 7.8162], [0.0, 5.86215, 9.77025], [1.95405, 3.9081, 9.77025], [1.95405, 5.86215, 7.8162], [0.0, 7.8162, 0.0], [0.0, 9.77025, 1.95405], [1.95405, 7.8162, 1.95405], [1.95405, 9.77025, 0.0], [0.0, 7.8162, 3.9081], [0.0, 9.77025, 5.86215], [1.95405, 7.8162, 5.86215], [1.95405, 9.77025, 3.9081], [0.0, 7.8162, 7.8162], [0.0, 9.77025, 9.77025], [1.95405, 7.8162, 9.77025], [1.95405, 9.77025, 7.8162], [3.9081, 0.0, 0.0], [3.9081, 1.95405, 1.95405], [5.86215, 0.0, 1.95405], [5.86215, 1.95405, 0.0], [3.9081, 0.0, 3.9081], [3.9081, 1.95405, 5.86215], [5.86215, 0.0, 5.86215], [5.86215, 1.95405, 3.9081], [3.9081, 0.0, 7.8162], [3.9081, 1.95405, 9.77025], [5.86215, 0.0, 9.77025], [5.86215, 1.95405, 7.8162], [3.9081, 3.9081, 0.0], [3.9081, 5.86215, 1.95405], [5.86215, 3.9081, 1.95405], [5.86215, 5.86215, 0.0], [3.9081, 3.9081, 3.9081], [3.9081, 5.86215, 5.86215], [5.86215, 3.9081, 5.86215], [5.86215, 5.86215, 3.9081], [3.9081, 3.9081, 7.8162], [3.9081, 5.86215, 9.77025], [5.86215, 3.9081, 9.77025], [5.86215, 5.86215, 7.8162], [3.9081, 7.8162, 0.0], [3.9081, 9.77025, 1.95405], [5.86215, 7.8162, 1.95405], [5.86215, 9.77025, 0.0], [3.9081, 7.8162, 3.9081], [3.9081, 9.77025, 5.86215], [5.86215, 7.8162, 5.86215], [5.86215, 9.77025, 3.9081], [3.9081, 7.8162, 7.8162], [3.9081, 9.77025, 9.77025], [5.86215, 7.8162, 9.77025], [5.86215, 9.77025, 7.8162], [7.8162, 0.0, 0.0], [7.8162, 1.95405, 1.95405], [9.77025, 0.0, 1.95405], [9.77025, 1.95405, 0.0], [7.8162, 0.0, 3.9081], [7.8162, 1.95405, 5.86215], [9.77025, 0.0, 5.86215], [9.77025, 1.95405, 3.9081], [7.8162, 0.0, 7.8162], [7.8162, 1.95405, 9.77025], [9.77025, 0.0, 9.77025], [9.77025, 1.95405, 7.8162], [7.8162, 3.9081, 0.0], [7.8162, 5.86215, 1.95405], [9.77025, 3.9081, 1.95405], [9.77025, 5.86215, 0.0], [7.8162, 3.9081, 3.9081], [7.8162, 5.86215, 5.86215], [9.77025, 3.9081, 5.86215], [9.77025, 5.86215, 3.9081], [7.8162, 3.9081, 7.8162], [7.8162, 5.86215, 9.77025], [9.77025, 3.9081, 9.77025], [9.77025, 5.86215, 7.8162], [7.8162, 7.8162, 0.0], [7.8162, 9.77025, 1.95405], [9.77025, 7.8162, 1.95405], [9.77025, 9.77025, 0.0], [7.8162, 7.8162, 3.9081], [7.8162, 9.77025, 5.86215], [9.77025, 7.8162, 5.86215], [9.77025, 9.77025, 3.9081], [7.8162, 7.8162, 7.8162], [7.8162, 9.77025, 9.77025], [9.77025, 7.8162, 9.77025], [9.77025, 9.77025, 7.8162]]}}, {"cell": "grain with one Ta", "site": "in place of one Pd, 12 neighbours at 2.73 Å and the next at 3.91", "energy_from_the_grain_eV": 0.0, "k_mesh": [6, 6, 6], "energy_eV": -757420.5439459066, "stress_GPa": [[-0.3283, 0.0, -0.0], [0.0, -0.3283, -0.0], [-0.0, -0.0, -0.3283]], "total_site_moment_bohr_magnetons": 0.0, "start_made_by": "relaxation in the learned potential PET-OMat", "start_angstrom": {"symbols": ["Ta", "Pd", "Pd", "Pd", "Pd", "Pd", "Pd", "Pd", "Pd", "Pd", "Pd", "Pd", "Pd", "Pd", "Pd", "Pd", "Pd", "Pd", "Pd", "Pd", "Pd", "Pd", "Pd", "Pd", "Pd", "Pd", "Pd", "Pd", "Pd", "Pd", "Pd", "Pd", "Pd", "Pd", "Pd", "Pd", "Pd", "Pd", "Pd", "Pd", "Pd", "Pd", "Pd", "Pd", "Pd", "Pd", "Pd", "Pd", "Pd", "Pd", "Pd", "Pd", "Pd", "Pd", "Pd", "Pd", "Pd", "Pd", "Pd", "Pd", "Pd", "Pd", "Pd", "Pd", "Pd", "Pd", "Pd", "Pd", "Pd", "Pd", "Pd", "Pd", "Pd", "Pd", "Pd", "Pd", "Pd", "Pd", "Pd", "Pd", "Pd", "Pd", "Pd", "Pd", "Pd", "Pd", "Pd", "Pd", "Pd", "Pd", "Pd", "Pd", "Pd", "Pd", "Pd", "Pd", "Pd", "Pd", "Pd", "Pd", "Pd", "Pd", "Pd", "Pd", "Pd", "Pd", "Pd", "Pd"], "cell": [[11.7243, 0.0, 0.0], [0.0, 11.7243, 0.0], [0.0, 0.0, 11.7243]], "positions": [[0.001141, 0.002503, 0.005775], [0.001141, 1.931596, 1.934868], [1.930234, 0.002503, 1.934868], [1.930234, 1.931596, 0.005775], [0.001141, 0.002503, 3.919343], [0.001141, 1.958959, 5.867925], [1.957597, 0.002503, 5.867925], [1.952206, 1.953568, 3.910924], [0.001141, 0.002503, 7.816507], [0.001141, 1.931596, 9.800982], [1.930234, 0.002503, 9.800982], [1.952206, 1.953568, 7.824926], [0.001141, 3.916071, 0.005775], [0.001141, 5.864653, 1.962231], [1.952206, 3.907652, 1.95684], [1.957597, 5.864653, 0.005775], [0.001141, 3.910728, 3.914], [0.001141, 5.864653, 5.867925], [1.954741, 3.910469, 5.867925], [1.954741, 5.864653, 3.913741], [0.001141, 3.910728, 7.82185], [0.001141, 5.864653, 9.773619], [1.952206, 3.907652, 9.77901], [1.954741, 5.864653, 7.822109], [0.001141, 7.813235, 0.005775], [0.001141, 9.79771, 1.934868], [1.952206, 7.821654, 1.95684], [1.930234, 9.79771, 0.005775], [0.001141, 7.818578, 3.914], [0.001141, 9.770348, 5.867925], [1.954741, 7.818837, 5.867925], [1.952206, 9.775738, 3.910924], [0.001141, 7.818578, 7.82185], [0.001141, 9.79771, 9.800982], [1.952206, 7.821654, 9.77901], [1.952206, 9.775738, 7.824926], [3.914709, 0.002503, 0.005775], [3.90629, 1.953568, 1.95684], [5.863291, 0.002503, 1.962231], [5.863291, 1.958959, 0.005775], [3.909366, 0.002503, 3.914], [3.909107, 1.956103, 5.867925], [5.863291, 0.002503, 5.867925], [5.863291, 1.956103, 3.913741], [3.909366, 0.002503, 7.82185], [3.90629, 1.953568, 9.77901], [5.863291, 0.002503, 9.773619], [5.863291, 1.956103, 7.822109], [3.909366, 3.910728, 0.005775], [3.909107, 5.864653, 1.959375], [5.863291, 3.910469, 1.959375], [5.863291, 5.864653, 0.005775], [3.906114, 3.907476, 3.910748], [3.908664, 5.864653, 5.867925], [5.863291, 3.910026, 5.867925], [5.863291, 5.864653, 3.913297], [3.906114, 3.907476, 7.825103], [3.909107, 5.864653, 9.776475], [5.863291, 3.910469, 9.776475], [5.863291, 5.864653, 7.822553], [3.909366, 7.818578, 0.005775], [3.90629, 9.775738, 1.95684], [5.863291, 7.818837, 1.959375], [5.863291, 9.770348, 0.005775], [3.906114, 7.821831, 3.910748], [3.909107, 9.773203, 5.867925], [5.863291, 7.819281, 5.867925], [5.863291, 9.773203, 3.913741], [3.906114, 7.821831, 7.825103], [3.90629, 9.775738, 9.77901], [5.863291, 7.818837, 9.776475], [5.863291, 9.773203, 7.822109], [7.811873, 0.002503, 0.005775], [7.820293, 1.953568, 1.95684], [9.796349, 0.002503, 1.934868], [9.796349, 1.931596, 0.005775], [7.817216, 0.002503, 3.914], [7.817475, 1.956103, 5.867925], [9.768986, 0.002503, 5.867925], [9.774376, 1.953568, 3.910924], [7.817216, 0.002503, 7.82185], [7.820293, 1.953568, 9.77901], [9.796349, 0.002503, 9.800982], [9.774376, 1.953568, 7.824926], [7.817216, 3.910728, 0.005775], [7.817475, 5.864653, 1.959375], [9.774376, 3.907652, 1.95684], [9.768986, 5.864653, 0.005775], [7.820469, 3.907476, 3.910748], [7.817919, 5.864653, 5.867925], [9.771842, 3.910469, 5.867925], [9.771842, 5.864653, 3.913741], [7.820469, 3.907476, 7.825103], [7.817475, 5.864653, 9.776475], [9.774376, 3.907652, 9.77901], [9.771842, 5.864653, 7.822109], [7.817216, 7.818578, 0.005775], [7.820293, 9.775738, 1.95684], [9.774376, 7.821654, 1.95684], [9.796349, 9.79771, 0.005775], [7.820469, 7.821831, 3.910748], [7.817475, 9.773203, 5.867925], [9.771842, 7.818837, 5.867925], [9.774376, 9.775738, 3.910924], [7.820469, 7.821831, 7.825103], [7.820293, 9.775738, 9.77901], [9.774376, 7.821654, 9.77901], [9.774376, 9.775738, 7.824926]]}, "relaxed_by_dft_angstrom": {"symbols": ["Ta", "Pd", "Pd", "Pd", "Pd", "Pd", "Pd", "Pd", "Pd", "Pd", "Pd", "Pd", "Pd", "Pd", "Pd", "Pd", "Pd", "Pd", "Pd", "Pd", "Pd", "Pd", "Pd", "Pd", "Pd", "Pd", "Pd", "Pd", "Pd", "Pd", "Pd", "Pd", "Pd", "Pd", "Pd", "Pd", "Pd", "Pd", "Pd", "Pd", "Pd", "Pd", "Pd", "Pd", "Pd", "Pd", "Pd", "Pd", "Pd", "Pd", "Pd", "Pd", "Pd", "Pd", "Pd", "Pd", "Pd", "Pd", "Pd", "Pd", "Pd", "Pd", "Pd", "Pd", "Pd", "Pd", "Pd", "Pd", "Pd", "Pd", "Pd", "Pd", "Pd", "Pd", "Pd", "Pd", "Pd", "Pd", "Pd", "Pd", "Pd", "Pd", "Pd", "Pd", "Pd", "Pd", "Pd", "Pd", "Pd", "Pd", "Pd", "Pd", "Pd", "Pd", "Pd", "Pd", "Pd", "Pd", "Pd", "Pd", "Pd", "Pd", "Pd", "Pd", "Pd", "Pd", "Pd", "Pd"], "cell": [[11.7243, 0.0, 0.0], [0.0, 11.7243, 0.0], [0.0, 0.0, 11.7243]], "positions": [[0.001141, 0.002503, 0.005775], [0.001141, 1.931596, 1.934868], [1.930234, 0.002503, 1.934868], [1.930234, 1.931596, 0.005775], [0.001141, 0.002503, 3.919343], [0.001141, 1.958959, 5.867925], [1.957597, 0.002503, 5.867925], [1.952206, 1.953568, 3.910924], [0.001141, 0.002503, 7.816507], [0.001141, 1.931596, 9.800982], [1.930234, 0.002503, 9.800982], [1.952206, 1.953568, 7.824926], [0.001141, 3.916071, 0.005775], [0.001141, 5.864653, 1.962231], [1.952206, 3.907652, 1.95684], [1.957597, 5.864653, 0.005775], [0.001141, 3.910728, 3.914], [0.001141, 5.864653, 5.867925], [1.954741, 3.910469, 5.867925], [1.954741, 5.864653, 3.913741], [0.001141, 3.910728, 7.82185], [0.001141, 5.864653, 9.773619], [1.952206, 3.907652, 9.77901], [1.954741, 5.864653, 7.822109], [0.001141, 7.813235, 0.005775], [0.001141, 9.79771, 1.934868], [1.952206, 7.821654, 1.95684], [1.930234, 9.79771, 0.005775], [0.001141, 7.818578, 3.914], [0.001141, 9.770347, 5.867925], [1.954741, 7.818837, 5.867925], [1.952206, 9.775738, 3.910924], [0.001141, 7.818578, 7.82185], [0.001141, 9.79771, 9.800982], [1.952206, 7.821654, 9.77901], [1.952206, 9.775738, 7.824926], [3.914709, 0.002503, 0.005775], [3.90629, 1.953568, 1.95684], [5.863291, 0.002503, 1.962231], [5.863291, 1.958959, 0.005775], [3.909366, 0.002503, 3.914], [3.909107, 1.956103, 5.867925], [5.863291, 0.002503, 5.867925], [5.863291, 1.956103, 3.913741], [3.909366, 0.002503, 7.82185], [3.90629, 1.953568, 9.77901], [5.863291, 0.002503, 9.773619], [5.863291, 1.956103, 7.822109], [3.909366, 3.910728, 0.005775], [3.909107, 5.864653, 1.959375], [5.863291, 3.910469, 1.959375], [5.863291, 5.864653, 0.005775], [3.906114, 3.907476, 3.910748], [3.908664, 5.864653, 5.867925], [5.863291, 3.910025, 5.867925], [5.863291, 5.864653, 3.913297], [3.906114, 3.907476, 7.825103], [3.909107, 5.864653, 9.776475], [5.863291, 3.910469, 9.776475], [5.863291, 5.864653, 7.822553], [3.909366, 7.818578, 0.005775], [3.90629, 9.775738, 1.95684], [5.863291, 7.818837, 1.959375], [5.863291, 9.770347, 0.005775], [3.906114, 7.821831, 3.910748], [3.909107, 9.773203, 5.867925], [5.863291, 7.819281, 5.867925], [5.863291, 9.773203, 3.913741], [3.906114, 7.821831, 7.825103], [3.90629, 9.775738, 9.77901], [5.863291, 7.818837, 9.776475], [5.863291, 9.773203, 7.822109], [7.811873, 0.002503, 0.005775], [7.820292, 1.953568, 1.95684], [9.796348, 0.002503, 1.934868], [9.796348, 1.931596, 0.005775], [7.817216, 0.002503, 3.914], [7.817475, 1.956103, 5.867925], [9.768986, 0.002503, 5.867925], [9.774376, 1.953568, 3.910924], [7.817216, 0.002503, 7.82185], [7.820292, 1.953568, 9.77901], [9.796348, 0.002503, 9.800982], [9.774376, 1.953568, 7.824926], [7.817216, 3.910728, 0.005775], [7.817475, 5.864653, 1.959375], [9.774376, 3.907652, 1.95684], [9.768986, 5.864653, 0.005775], [7.820469, 3.907476, 3.910748], [7.817919, 5.864653, 5.867925], [9.771841, 3.910469, 5.867925], [9.771841, 5.864653, 3.913741], [7.820469, 3.907476, 7.825103], [7.817475, 5.864653, 9.776475], [9.774376, 3.907652, 9.77901], [9.771841, 5.864653, 7.822109], [7.817216, 7.818578, 0.005775], [7.820292, 9.775738, 1.95684], [9.774376, 7.821654, 1.95684], [9.796348, 9.79771, 0.005775], [7.820469, 7.821831, 3.910748], [7.817475, 9.773203, 5.867925], [9.771841, 7.818837, 5.867925], [9.774376, 9.775738, 3.910924], [7.820469, 7.821831, 7.825103], [7.820292, 9.775738, 9.77901], [9.774376, 7.821654, 9.77901], [9.774376, 9.775738, 7.824926]]}}, {"cell": "clean Σ5(210) tilt boundary", "k_mesh": [4, 4, 2], "energy_eV": -614736.0621304845, "stress_GPa": [[2.4553, -0.009, 0.0613], [-0.009, 2.2455, 0.0176], [0.0613, 0.0176, -0.5007]], "total_site_moment_bohr_magnetons": 0.0, "start_made_by": "relaxation in the learned potential PET-OMat", "start_angstrom": {"symbols": ["Pd", "Pd", "Pd", "Pd", "Pd", "Pd", "Pd", "Pd", "Pd", "Pd", "Pd", "Pd", "Pd", "Pd", "Pd", "Pd", "Pd", "Pd", "Pd", "Pd", "Pd", "Pd", "Pd", "Pd", "Pd", "Pd", "Pd", "Pd", "Pd", "Pd", "Pd", "Pd", "Pd", "Pd", "Pd", "Pd", "Pd", "Pd", "Pd", "Pd", "Pd", "Pd", "Pd", "Pd", "Pd", "Pd", "Pd", "Pd", "Pd", "Pd", "Pd", "Pd", "Pd", "Pd", "Pd", "Pd", "Pd", "Pd", "Pd", "Pd", "Pd", "Pd", "Pd", "Pd", "Pd", "Pd", "Pd", "Pd", "Pd", "Pd", "Pd", "Pd", "Pd", "Pd", "Pd", "Pd", "Pd", "Pd", "Pd", "Pd", "Pd", "Pd", "Pd", "Pd", "Pd", "Pd", "Pd", "Pd"], "cell": [[7.8162, 0.0, 0.0], [0.0, 8.738777, 0.0], [-1.921483, 1.092347, 19.982565]], "positions": [[0.003328, 1.117722, 15.437052], [1.962753, 2.862383, 16.657819], [0.008077, 4.580934, 17.268816], [0.009167, 1.916829, 18.228467], [1.964155, 3.718393, 19.146506], [5.872721, 1.090583, 19.993841], [1.932519, 1.739813, 0.858611], [3.887507, 3.541377, 1.77665], [3.888597, 0.877273, 2.736301], [1.933921, 2.595823, 3.347298], [1.939297, 8.709873, 4.568064], [1.952086, 2.765202, 14.203869], [3.906492, 4.481781, 13.620165], [-0.002989, 1.815455, 12.638717], [1.949822, 3.610019, 11.7161], [1.949211, 0.979267, 10.899016], [-0.005713, 2.729103, 10.002558], [1.947464, 4.47894, 9.1061], [1.946852, 1.848188, 8.289016], [3.899663, 3.642751, 7.3664], [-0.009818, 0.976425, 6.384951], [1.944588, 2.693004, 5.801248], [1.957378, 5.48711, 15.437052], [3.916803, 7.231772, 16.657819], [1.962127, 8.950322, 17.268816], [1.963217, 6.286218, 18.228467], [3.918205, 8.087782, 19.146506], [0.010571, 5.459971, 19.993841], [3.886569, 6.109202, 0.858611], [5.841557, 7.910766, 1.77665], [5.842647, 5.246661, 2.736301], [3.887971, 6.965212, 3.347298], [3.893347, 4.340485, 4.568064], [3.906136, 7.134591, 14.203869], [5.860542, 8.85117, 13.620165], [1.951061, 6.184844, 12.638717], [3.903872, 7.979407, 11.7161], [3.903261, 5.348656, 10.899016], [1.948337, 7.098492, 10.002558], [3.901514, 8.848328, 9.1061], [3.900902, 6.217576, 8.289016], [5.853713, 8.01214, 7.3664], [1.944232, 5.345814, 6.384951], [3.898638, 7.062393, 5.801248], [3.911428, 1.117722, 15.437052], [5.870853, 2.862383, 16.657819], [3.916177, 4.580934, 17.268816], [3.917267, 1.916829, 18.228467], [5.872255, 3.718393, 19.146506], [1.964621, 1.090583, 19.993841], [5.840619, 1.739813, 0.858611], [-0.020593, 3.541377, 1.77665], [-0.019503, 0.877273, 2.736301], [5.842021, 2.595823, 3.347298], [5.847397, 8.709873, 4.568064], [5.860186, 2.765202, 14.203869], [-0.001608, 4.481781, 13.620165], [3.905111, 1.815455, 12.638717], [5.857922, 3.610019, 11.7161], [5.857311, 0.979267, 10.899016], [3.902387, 2.729103, 10.002558], [5.855564, 4.47894, 9.1061], [5.854952, 1.848188, 8.289016], [-0.008437, 3.642751, 7.3664], [3.898282, 0.976425, 6.384951], [5.852688, 2.693004, 5.801248], [5.865478, 5.48711, 15.437052], [0.008703, 7.231772, 16.657819], [5.870227, 8.950322, 17.268816], [5.871317, 6.286218, 18.228467], [0.010105, 8.087782, 19.146506], [3.918671, 5.459971, 19.993841], [-0.021531, 6.109202, 0.858611], [1.933457, 7.910766, 1.77665], [1.934547, 5.246661, 2.736301], [-0.020129, 6.965212, 3.347298], [-0.014753, 4.340485, 4.568064], [-0.001964, 7.134591, 14.203869], [1.952442, 8.85117, 13.620165], [5.859161, 6.184844, 12.638717], [-0.004228, 7.979407, 11.7161], [-0.004839, 5.348656, 10.899016], [5.856437, 7.098492, 10.002558], [-0.006586, 8.848328, 9.1061], [-0.007198, 6.217576, 8.289016], [1.945613, 8.01214, 7.3664], [5.852332, 5.345814, 6.384951], [-0.009462, 7.062393, 5.801248]]}, "relaxed_by_dft_angstrom": {"symbols": ["Pd", "Pd", "Pd", "Pd", "Pd", "Pd", "Pd", "Pd", "Pd", "Pd", "Pd", "Pd", "Pd", "Pd", "Pd", "Pd", "Pd", "Pd", "Pd", "Pd", "Pd", "Pd", "Pd", "Pd", "Pd", "Pd", "Pd", "Pd", "Pd", "Pd", "Pd", "Pd", "Pd", "Pd", "Pd", "Pd", "Pd", "Pd", "Pd", "Pd", "Pd", "Pd", "Pd", "Pd", "Pd", "Pd", "Pd", "Pd", "Pd", "Pd", "Pd", "Pd", "Pd", "Pd", "Pd", "Pd", "Pd", "Pd", "Pd", "Pd", "Pd", "Pd", "Pd", "Pd", "Pd", "Pd", "Pd", "Pd", "Pd", "Pd", "Pd", "Pd", "Pd", "Pd", "Pd", "Pd", "Pd", "Pd", "Pd", "Pd", "Pd", "Pd", "Pd", "Pd", "Pd", "Pd", "Pd", "Pd"], "cell": [[7.8162, 0.0, 0.0], [0.0, 8.738777, 0.0], [-1.921483, 1.092347, 19.982565]], "positions": [[0.003328, 1.117722, 15.437052], [1.962753, 2.862383, 16.657819], [0.008077, 4.580934, 17.268816], [0.009167, 1.916829, 18.228467], [1.964155, 3.718393, 19.146506], [5.872721, 1.090583, 19.993841], [1.932519, 1.739813, 0.858611], [3.887507, 3.541377, 1.77665], [3.888597, 0.877273, 2.736301], [1.933921, 2.595823, 3.347298], [1.939297, 8.709873, 4.568064], [1.952086, 2.765202, 14.203869], [3.906492, 4.481781, 13.620165], [-0.002989, 1.815455, 12.638717], [1.949822, 3.610019, 11.7161], [1.949211, 0.979267, 10.899016], [-0.005713, 2.729103, 10.002558], [1.947464, 4.47894, 9.1061], [1.946852, 1.848188, 8.289016], [3.899663, 3.642751, 7.3664], [-0.009818, 0.976425, 6.384951], [1.944588, 2.693004, 5.801248], [1.957378, 5.48711, 15.437052], [3.916803, 7.231772, 16.657819], [1.962127, 8.950322, 17.268816], [1.963217, 6.286218, 18.228467], [3.918205, 8.087782, 19.146506], [0.010571, 5.459971, 19.993841], [3.886569, 6.109202, 0.858611], [5.841557, 7.910766, 1.77665], [5.842647, 5.246661, 2.736301], [3.887971, 6.965212, 3.347298], [3.893347, 4.340485, 4.568064], [3.906136, 7.134591, 14.203869], [5.860542, 8.85117, 13.620165], [1.951061, 6.184844, 12.638717], [3.903872, 7.979407, 11.7161], [3.903261, 5.348656, 10.899016], [1.948337, 7.098492, 10.002558], [3.901514, 8.848328, 9.1061], [3.900902, 6.217576, 8.289016], [5.853713, 8.01214, 7.3664], [1.944232, 5.345814, 6.384951], [3.898638, 7.062393, 5.801248], [3.911428, 1.117722, 15.437052], [5.870853, 2.862383, 16.657819], [3.916177, 4.580934, 17.268816], [3.917267, 1.916829, 18.228467], [5.872255, 3.718393, 19.146506], [1.964621, 1.090583, 19.993841], [5.840619, 1.739813, 0.858611], [-0.020593, 3.541377, 1.77665], [-0.019503, 0.877273, 2.736301], [5.842021, 2.595823, 3.347298], [5.847397, 8.709873, 4.568064], [5.860186, 2.765202, 14.203869], [-0.001608, 4.481781, 13.620165], [3.905111, 1.815455, 12.638717], [5.857922, 3.610019, 11.7161], [5.857311, 0.979267, 10.899016], [3.902387, 2.729103, 10.002558], [5.855564, 4.47894, 9.1061], [5.854952, 1.848188, 8.289016], [-0.008437, 3.642751, 7.3664], [3.898282, 0.976425, 6.384951], [5.852688, 2.693004, 5.801248], [5.865478, 5.48711, 15.437052], [0.008703, 7.231772, 16.657819], [5.870227, 8.950322, 17.268816], [5.871317, 6.286218, 18.228467], [0.010105, 8.087782, 19.146506], [3.918671, 5.459971, 19.993841], [-0.021531, 6.109202, 0.858611], [1.933457, 7.910766, 1.77665], [1.934547, 5.246661, 2.736301], [-0.020129, 6.965212, 3.347298], [-0.014753, 4.340485, 4.568064], [-0.001964, 7.134591, 14.203869], [1.952442, 8.85117, 13.620165], [5.859161, 6.184844, 12.638717], [-0.004228, 7.979407, 11.7161], [-0.004839, 5.348656, 10.899016], [5.856437, 7.098492, 10.002558], [-0.006586, 8.848328, 9.1061], [-0.007198, 6.217576, 8.289016], [1.945613, 8.01214, 7.3664], [5.852332, 5.345814, 6.384951], [-0.009462, 7.062393, 5.801248]]}}, {"cell": "Σ5(210) tilt boundary with one Ta", "site": "in place of one Pd, 0.2 Å from site 1, 9 neighbours at 2.41–2.72 Å and the next at 3.19", "energy_from_the_grain_eV": -0.159, "k_mesh": [4, 4, 2], "energy_eV": -617697.9562587107, "stress_GPa": [[2.1853, -0.0039, 0.0606], [-0.0039, 2.0702, -0.0826], [0.0606, -0.0826, -0.4968]], "total_site_moment_bohr_magnetons": 0.0, "start_made_by": "relaxation in the learned potential PET-OMat", "start_angstrom": {"symbols": ["Pd", "Pd", "Pd", "Pd", "Pd", "Pd", "Pd", "Pd", "Pd", "Pd", "Pd", "Pd", "Pd", "Pd", "Pd", "Pd", "Pd", "Pd", "Pd", "Pd", "Pd", "Pd", "Pd", "Pd", "Pd", "Pd", "Pd", "Pd", "Pd", "Pd", "Pd", "Pd", "Pd", "Pd", "Pd", "Pd", "Pd", "Pd", "Pd", "Pd", "Pd", "Pd", "Pd", "Ta", "Pd", "Pd", "Pd", "Pd", "Pd", "Pd", "Pd", "Pd", "Pd", "Pd", "Pd", "Pd", "Pd", "Pd", "Pd", "Pd", "Pd", "Pd", "Pd", "Pd", "Pd", "Pd", "Pd", "Pd", "Pd", "Pd", "Pd", "Pd", "Pd", "Pd", "Pd", "Pd", "Pd", "Pd", "Pd", "Pd", "Pd", "Pd", "Pd", "Pd", "Pd", "Pd", "Pd", "Pd"], "cell": [[7.8162, 0.0, 0.0], [0.0, 8.738777, 0.0], [-1.921483, 1.092347, 19.982565]], "positions": [[0.001722, 1.114966, 15.441092], [1.96294, 2.805859, 16.662731], [0.008492, 4.521338, 17.270722], [0.013614, 1.851319, 18.233635], [1.967018, 3.654479, 19.151472], [5.875135, 1.021721, 19.99237], [1.942879, 1.667336, 0.862622], [3.890137, 3.45823, 1.790997], [3.890293, 0.803687, 2.750197], [1.92189, 2.509272, 3.362539], [1.964873, 8.660548, 4.603992], [1.948192, 2.820965, 14.207555], [3.904502, 4.53676, 13.630729], [-0.004917, 1.876503, 12.646525], [1.948751, 3.676377, 11.717638], [1.956628, 1.045122, 10.922388], [-0.00694, 2.793005, 10.011131], [1.948946, 4.54921, 9.090298], [1.945369, 1.899328, 8.305111], [3.898199, 3.69338, 7.367044], [-0.01071, 1.028617, 6.406479], [1.915504, 2.76989, 5.816968], [1.953199, 5.486326, 15.444884], [3.921317, 7.175895, 16.673003], [1.963722, 8.890509, 17.265221], [1.964696, 6.219898, 18.229571], [3.915068, 8.022017, 19.161786], [0.015786, 5.392437, 20.004112], [3.888761, 6.031949, 0.878058], [5.826155, 7.834169, 1.79362], [5.847597, 5.170171, 2.740845], [3.890028, 6.87004, 3.450404], [3.892802, 4.273595, 4.552539], [3.903979, 7.183782, 14.219272], [5.857663, 8.905087, 13.629405], [1.949665, 6.242272, 12.647665], [3.902457, 8.036842, 11.734144], [3.90185, 5.412958, 10.905077], [1.950775, 7.164509, 10.011395], [3.899984, 8.918247, 9.119278], [3.899657, 6.284524, 8.254517], [5.834881, 8.06125, 7.359364], [2.035548, 5.463169, 6.286231], [3.895342, 7.223169, 5.84416], [3.912472, 1.117197, 15.443142], [5.873401, 2.803349, 16.665117], [3.918942, 4.521237, 17.265996], [3.916116, 1.852147, 18.232608], [5.874175, 3.651904, 19.153793], [1.967305, 1.023107, 19.999893], [5.835424, 1.667121, 0.86265], [-0.019101, 3.460129, 1.780778], [-0.0174, 0.801539, 2.706153], [5.858219, 2.50824, 3.363115], [5.822911, 8.659756, 4.603972], [5.859189, 2.821871, 14.208761], [-0.003208, 4.538504, 13.610874], [3.903441, 1.878619, 12.650748], [5.856122, 3.676329, 11.717796], [5.846893, 1.045466, 10.922384], [3.900889, 2.79912, 10.009009], [5.851296, 4.549604, 9.089443], [5.85353, 1.899083, 8.305513], [-0.010057, 3.719793, 7.378609], [3.896537, 1.03191, 6.349072], [5.876845, 2.769346, 5.817595], [5.868991, 5.483241, 15.445251], [0.007074, 7.176447, 16.671501], [5.871745, 8.891135, 17.274257], [5.873051, 6.223269, 18.243042], [0.018048, 8.021454, 19.161629], [3.918263, 5.392829, 20.00285], [-0.019012, 6.040946, 0.870578], [1.952669, 7.833907, 1.793385], [1.932955, 5.170306, 2.740003], [-0.017998, 6.910882, 3.348624], [-0.014645, 4.353801, 4.578052], [-0.004902, 7.183935, 14.215437], [1.951691, 8.904544, 13.629166], [5.856852, 6.242303, 12.647241], [-0.005702, 8.040782, 11.732794], [-0.006413, 5.415493, 10.889475], [5.851346, 7.164847, 10.011161], [-0.008177, 8.914097, 9.138602], [-0.008785, 6.281998, 8.281971], [1.961456, 8.061128, 7.360351], [5.7572, 5.464386, 6.282229], [-0.010832, 7.104995, 5.796135]]}, "relaxed_by_dft_angstrom": {"symbols": ["Pd", "Pd", "Pd", "Pd", "Pd", "Pd", "Pd", "Pd", "Pd", "Pd", "Pd", "Pd", "Pd", "Pd", "Pd", "Pd", "Pd", "Pd", "Pd", "Pd", "Pd", "Pd", "Pd", "Pd", "Pd", "Pd", "Pd", "Pd", "Pd", "Pd", "Pd", "Pd", "Pd", "Pd", "Pd", "Pd", "Pd", "Pd", "Pd", "Pd", "Pd", "Pd", "Pd", "Ta", "Pd", "Pd", "Pd", "Pd", "Pd", "Pd", "Pd", "Pd", "Pd", "Pd", "Pd", "Pd", "Pd", "Pd", "Pd", "Pd", "Pd", "Pd", "Pd", "Pd", "Pd", "Pd", "Pd", "Pd", "Pd", "Pd", "Pd", "Pd", "Pd", "Pd", "Pd", "Pd", "Pd", "Pd", "Pd", "Pd", "Pd", "Pd", "Pd", "Pd", "Pd", "Pd", "Pd", "Pd"], "cell": [[7.8162, 0.0, 0.0], [0.0, 8.738777, 0.0], [-1.921483, 1.092347, 19.982565]], "positions": [[0.001293, 1.11551, 15.444185], [1.963972, 2.799242, 16.665401], [0.008065, 4.515191, 17.261208], [0.015452, 1.847284, 18.23297], [1.96592, 3.655077, 19.150967], [5.874464, 1.020844, 19.985722], [1.944841, 1.668326, 0.860742], [3.889518, 3.46169, 1.798458], [3.89054, 0.803179, 2.746655], [1.922338, 2.507129, 3.36606], [1.955273, 8.661703, 4.594265], [1.947257, 2.83048, 14.206381], [3.904912, 4.540057, 13.639323], [-0.005343, 1.874102, 12.650184], [1.948886, 3.674272, 11.717633], [1.956744, 1.040611, 10.929653], [-0.007509, 2.794574, 10.01524], [1.9485, 4.556584, 9.092159], [1.945197, 1.899165, 8.310541], [3.898992, 3.683126, 7.383272], [-0.010064, 1.025864, 6.408441], [1.917654, 2.776844, 5.824904], [1.952455, 5.488219, 15.442666], [3.920725, 7.170964, 16.673173], [1.962551, 8.882391, 17.257548], [1.963948, 6.215633, 18.227726], [3.91266, 8.017541, 19.159536], [0.015909, 5.389989, 20.002804], [3.888498, 6.031002, 0.876407], [5.825984, 7.831545, 1.78896], [5.84785, 5.172321, 2.742038], [3.890595, 6.873938, 3.456184], [3.894837, 4.293252, 4.563076], [3.903479, 7.188239, 14.214377], [5.857038, 8.908103, 13.64405], [1.950929, 6.244027, 12.644224], [3.90164, 8.037304, 11.730937], [3.901654, 5.409204, 10.907557], [1.953569, 7.167954, 10.00594], [3.900165, 8.926521, 9.116683], [3.899572, 6.288884, 8.246433], [5.831553, 8.060742, 7.350333], [2.035687, 5.45844, 6.298262], [3.897978, 7.22074, 5.836647], [3.912104, 1.118223, 15.447116], [5.871718, 2.797727, 16.669627], [3.91787, 4.516393, 17.256594], [3.913309, 1.84799, 18.233824], [5.873582, 3.649474, 19.15305], [1.966026, 1.019439, 19.99867], [5.83197, 1.668324, 0.860875], [-0.018718, 3.45987, 1.780147], [-0.017551, 0.801675, 2.687691], [5.857324, 2.506962, 3.365969], [5.834508, 8.661196, 4.594188], [5.859909, 2.828545, 14.208481], [-0.004044, 4.542645, 13.618123], [3.903233, 1.877235, 12.657311], [5.854723, 3.674137, 11.718438], [5.846227, 1.040329, 10.929363], [3.901005, 2.797487, 10.012835], [5.851696, 4.556706, 9.091864], [5.854484, 1.89903, 8.310283], [-0.009388, 3.719282, 7.387904], [3.89783, 1.027252, 6.323506], [5.878846, 2.776563, 5.82465], [5.868896, 5.4848, 15.442651], [0.006584, 7.170252, 16.669715], [5.871322, 8.883989, 17.269198], [5.872814, 6.215507, 18.240946], [0.01852, 8.017181, 19.158644], [3.916601, 5.389798, 20.001822], [-0.019781, 6.040481, 0.867437], [1.953157, 7.831367, 1.788887], [1.933767, 5.172427, 2.74239], [-0.018016, 6.916675, 3.345048], [-0.013154, 4.36125, 4.575687], [-0.00402, 7.190233, 14.207439], [1.952369, 8.909211, 13.64571], [5.855207, 6.244198, 12.644097], [-0.005782, 8.037565, 11.728593], [-0.006873, 5.413002, 10.891309], [5.847946, 7.167888, 10.006005], [-0.007866, 8.920517, 9.143196], [-0.008409, 6.292566, 8.285674], [1.966056, 8.06102, 7.350494], [5.759866, 5.458373, 6.296301], [-0.009781, 7.100232, 5.797865]]}}, {"cell": "Σ5(210) tilt boundary with one Ta", "site": "in place of one Pd, 0.0 Å from site 6, 12 neighbours at 2.64–2.84 Å and the next at 3.81", "energy_from_the_grain_eV": 0.043, "k_mesh": [4, 4, 2], "energy_eV": -617697.7541536062, "stress_GPa": [[2.1813, -0.0083, 0.057], [-0.0083, 1.979, -0.0112], [0.057, -0.0112, -0.5134]], "total_site_moment_bohr_magnetons": 0.0, "start_made_by": "relaxation in the learned potential PET-OMat", "start_angstrom": {"symbols": ["Pd", "Pd", "Pd", "Pd", "Pd", "Pd", "Pd", "Pd", "Pd", "Pd", "Pd", "Pd", "Pd", "Ta", "Pd", "Pd", "Pd", "Pd", "Pd", "Pd", "Pd", "Pd", "Pd", "Pd", "Pd", "Pd", "Pd", "Pd", "Pd", "Pd", "Pd", "Pd", "Pd", "Pd", "Pd", "Pd", "Pd", "Pd", "Pd", "Pd", "Pd", "Pd", "Pd", "Pd", "Pd", "Pd", "Pd", "Pd", "Pd", "Pd", "Pd", "Pd", "Pd", "Pd", "Pd", "Pd", "Pd", "Pd", "Pd", "Pd", "Pd", "Pd", "Pd", "Pd", "Pd", "Pd", "Pd", "Pd", "Pd", "Pd", "Pd", "Pd", "Pd", "Pd", "Pd", "Pd", "Pd", "Pd", "Pd", "Pd", "Pd", "Pd", "Pd", "Pd", "Pd", "Pd", "Pd", "Pd"], "cell": [[7.8162, 0.0, 0.0], [0.0, 8.738777, 0.0], [-1.921483, 1.092347, 19.982565]], "positions": [[0.001061, 1.125478, 15.403696], [1.963661, 2.851755, 16.687419], [0.007737, 4.570976, 17.27821], [0.009223, 1.904663, 18.237142], [1.965163, 3.7119, 19.165671], [5.87305, 1.078241, 19.994784], [1.932962, 1.729382, 0.871569], [3.887744, 3.531237, 1.791208], [3.88884, 0.865438, 2.737265], [1.933684, 2.582397, 3.360544], [1.941203, 8.70982, 4.565635], [1.944098, 2.755351, 14.217962], [3.905329, 4.493307, 13.584531], [-0.004362, 1.84531, 12.672158], [1.919283, 3.615367, 11.738206], [1.926934, 1.010611, 10.938406], [-0.004749, 2.720357, 10.048577], [1.943493, 4.496206, 9.122713], [1.947326, 1.860983, 8.300966], [3.900525, 3.656918, 7.39138], [-0.00887, 0.996254, 6.375189], [1.947963, 2.71329, 5.812824], [1.949418, 5.457954, 15.430233], [3.916094, 7.215432, 16.653906], [1.959113, 8.939609, 17.261545], [1.964381, 6.275456, 18.230002], [3.918151, 8.073055, 19.146779], [0.011507, 5.450836, 20.002295], [3.887578, 6.096531, 0.864751], [5.840788, 7.896831, 1.776735], [5.841924, 5.234065, 2.742954], [3.888973, 6.953638, 3.353655], [3.893997, 4.341649, 4.580523], [3.905015, 7.102739, 14.195348], [5.898772, 8.880203, 13.606292], [1.935843, 6.214659, 12.628837], [3.903615, 8.01267, 11.720982], [3.903118, 5.379712, 10.901058], [1.941182, 7.135355, 9.999304], [3.90178, 8.867379, 9.099307], [3.901897, 6.238054, 8.295817], [5.859494, 8.029884, 7.35674], [1.944214, 5.359677, 6.392746], [3.899071, 7.07333, 5.80733], [3.91081, 1.075668, 15.423266], [5.869404, 2.849819, 16.687101], [3.916666, 4.574566, 17.276623], [3.91699, 1.899597, 18.232935], [5.872723, 3.711714, 19.164951], [1.965571, 1.07872, 19.994779], [5.841505, 1.728372, 0.868767], [-0.020312, 3.531544, 1.789821], [-0.019604, 0.864962, 2.737582], [5.842201, 2.581809, 3.359599], [5.846295, 8.709254, 4.565551], [5.865089, 2.755035, 14.217852], [-0.003259, 4.464747, 13.603733], [3.903523, 1.839738, 12.648837], [5.888076, 3.615621, 11.737876], [5.879516, 1.011057, 10.937865], [3.902575, 2.746957, 10.02681], [5.860812, 4.496612, 9.12311], [5.855626, 1.861235, 8.301426], [-0.008399, 3.655383, 7.380801], [3.898199, 0.991447, 6.382987], [5.849055, 2.711242, 5.812383], [5.870746, 5.457045, 15.430928], [0.009574, 7.223094, 16.669901], [5.872749, 8.937609, 17.264283], [5.870202, 6.2759, 18.230077], [0.011304, 8.075036, 19.154423], [3.919177, 5.450318, 20.002552], [-0.021311, 6.096493, 0.863567], [1.934149, 7.897561, 1.77962], [1.935589, 5.23548, 2.743599], [-0.021456, 6.953137, 3.349298], [-0.014779, 4.339341, 4.572779], [-0.00482, 7.125332, 14.221102], [1.91126, 8.880044, 13.606617], [5.87222, 6.214463, 12.628131], [-0.004627, 8.049168, 11.736255], [-0.004893, 5.373, 10.89347], [5.864591, 7.135806, 9.999514], [-0.006396, 8.867717, 9.100043], [-0.006918, 6.233718, 8.28583], [1.940848, 8.029232, 7.35697], [5.854065, 5.358699, 6.392631], [-0.009245, 7.075589, 5.800047]]}, "relaxed_by_dft_angstrom": {"symbols": ["Pd", "Pd", "Pd", "Pd", "Pd", "Pd", "Pd", "Pd", "Pd", "Pd", "Pd", "Pd", "Pd", "Ta", "Pd", "Pd", "Pd", "Pd", "Pd", "Pd", "Pd", "Pd", "Pd", "Pd", "Pd", "Pd", "Pd", "Pd", "Pd", "Pd", "Pd", "Pd", "Pd", "Pd", "Pd", "Pd", "Pd", "Pd", "Pd", "Pd", "Pd", "Pd", "Pd", "Pd", "Pd", "Pd", "Pd", "Pd", "Pd", "Pd", "Pd", "Pd", "Pd", "Pd", "Pd", "Pd", "Pd", "Pd", "Pd", "Pd", "Pd", "Pd", "Pd", "Pd", "Pd", "Pd", "Pd", "Pd", "Pd", "Pd", "Pd", "Pd", "Pd", "Pd", "Pd", "Pd", "Pd", "Pd", "Pd", "Pd", "Pd", "Pd", "Pd", "Pd", "Pd", "Pd", "Pd", "Pd"], "cell": [[7.8162, 0.0, 0.0], [0.0, 8.738777, 0.0], [-1.921483, 1.092347, 19.982565]], "positions": [[0.000673, 1.125662, 15.408155], [1.968783, 2.850957, 16.690357], [0.007496, 4.568969, 17.275363], [0.008599, 1.90133, 18.239917], [1.963973, 3.711276, 19.166], [5.871679, 1.077945, 19.99973], [1.932751, 1.730581, 0.872177], [3.887789, 3.533095, 1.792924], [3.890156, 0.867342, 2.743693], [1.934546, 2.58173, 3.361056], [1.941518, 8.706666, 4.562495], [1.935994, 2.752928, 14.219024], [3.905234, 4.488467, 13.577237], [-0.003796, 1.852304, 12.663711], [1.922679, 3.61263, 11.736129], [1.928695, 1.007291, 10.939735], [-0.005414, 2.723916, 10.056316], [1.942538, 4.50392, 9.120932], [1.943557, 1.865972, 8.308036], [3.90058, 3.657387, 7.397675], [-0.008774, 0.996265, 6.360197], [1.949096, 2.712473, 5.819834], [1.954147, 5.453832, 15.431104], [3.916353, 7.215486, 16.654614], [1.959963, 8.939575, 17.264205], [1.962588, 6.274086, 18.228431], [3.917971, 8.070374, 19.148516], [0.011104, 5.450421, 20.003808], [3.886948, 6.095472, 0.86358], [5.841394, 7.897643, 1.775989], [5.841973, 5.234757, 2.751627], [3.88885, 6.954866, 3.349298], [3.894551, 4.341959, 4.583613], [3.90455, 7.098233, 14.188691], [5.901227, 8.877106, 13.605055], [1.935188, 6.213071, 12.620361], [3.903597, 8.011052, 11.715106], [3.902992, 5.379485, 10.896483], [1.938918, 7.140483, 9.996772], [3.90198, 8.87384, 9.091754], [3.901439, 6.245114, 8.294842], [5.858512, 8.033821, 7.353998], [1.944307, 5.358022, 6.38506], [3.89969, 7.068527, 5.807461], [3.909484, 1.063315, 15.421071], [5.863909, 2.851826, 16.691072], [3.915507, 4.574667, 17.278428], [3.916959, 1.895835, 18.236662], [5.872468, 3.711692, 19.167139], [1.965481, 1.077938, 19.998862], [5.840732, 1.730385, 0.87014], [-0.020102, 3.533329, 1.793151], [-0.019921, 0.86651, 2.745431], [5.842103, 2.583079, 3.361379], [5.846854, 8.705819, 4.562132], [5.873729, 2.752772, 14.21944], [-0.0029, 4.462716, 13.601339], [3.904471, 1.837851, 12.659095], [5.884061, 3.612825, 11.736468], [5.877693, 1.007398, 10.940231], [3.902534, 2.74389, 10.029838], [5.861051, 4.503928, 9.121023], [5.859641, 1.866085, 8.30822], [-0.007785, 3.657861, 7.386478], [3.898921, 0.990144, 6.368549], [5.850478, 2.711611, 5.820195], [5.86595, 5.454404, 15.430929], [0.008351, 7.226819, 16.67235], [5.870658, 8.939656, 17.264346], [5.871239, 6.273761, 18.228259], [0.009882, 8.075088, 19.155229], [3.9182, 5.45038, 20.003994], [-0.021855, 6.094724, 0.862337], [1.934089, 7.899122, 1.779344], [1.936286, 5.235043, 2.751873], [-0.020684, 6.952367, 3.345559], [-0.013689, 4.337342, 4.576218], [-0.002728, 7.11784, 14.219396], [1.91002, 8.876917, 13.603732], [5.873408, 6.21354, 12.620871], [-0.004442, 8.052727, 11.739289], [-0.005192, 5.375753, 10.893273], [5.865875, 7.140681, 9.996967], [-0.006402, 8.873025, 9.092817], [-0.006781, 6.240421, 8.28617], [1.942157, 8.033814, 7.354324], [5.854189, 5.357933, 6.384497], [-0.00818, 7.073674, 5.800308]]}}, {"cell": "Σ5(210) tilt boundary with one Ta", "site": "in place of one Pd, 0.1 Å from site 8, with like sites only 2.73 Å apart, 12 neighbours at 2.62–2.80 Å and the next at 3.87", "energy_from_the_grain_eV": 0.061, "k_mesh": [4, 4, 2], "energy_eV": -617697.7357824964, "stress_GPa": [[2.105, -0.0045, 0.0566], [-0.0045, 1.9217, 0.1573], [0.0566, 0.1573, -0.441]], "total_site_moment_bohr_magnetons": 0.0, "start_made_by": "relaxation in the learned potential PET-OMat", "start_angstrom": {"symbols": ["Pd", "Pd", "Pd", "Pd", "Pd", "Pd", "Pd", "Pd", "Pd", "Pd", "Pd", "Pd", "Pd", "Pd", "Pd", "Pd", "Pd", "Pd", "Pd", "Pd", "Pd", "Pd", "Pd", "Pd", "Pd", "Pd", "Pd", "Pd", "Pd", "Pd", "Pd", "Pd", "Pd", "Pd", "Pd", "Pd", "Pd", "Pd", "Pd", "Pd", "Pd", "Pd", "Pd", "Pd", "Pd", "Pd", "Pd", "Pd", "Pd", "Pd", "Ta", "Pd", "Pd", "Pd", "Pd", "Pd", "Pd", "Pd", "Pd", "Pd", "Pd", "Pd", "Pd", "Pd", "Pd", "Pd", "Pd", "Pd", "Pd", "Pd", "Pd", "Pd", "Pd", "Pd", "Pd", "Pd", "Pd", "Pd", "Pd", "Pd", "Pd", "Pd", "Pd", "Pd", "Pd", "Pd", "Pd", "Pd"], "cell": [[7.8162, 0.0, 0.0], [0.0, 8.738777, 0.0], [-1.921483, 1.092347, 19.982565]], "positions": [[0.001548, 1.149911, 15.461217], [1.956236, 2.963085, 16.651487], [0.007257, 4.686773, 17.264295], [0.009431, 2.025935, 18.242068], [1.998348, 3.810302, 19.173627], [5.846866, 1.225223, 20.017258], [1.931548, 1.854745, 0.862389], [3.898259, 3.638681, 1.761714], [3.910458, 1.015338, 2.712759], [1.934371, 2.723803, 3.351669], [1.938436, 8.701955, 4.575464], [1.953765, 2.691562, 14.205515], [3.905414, 4.407722, 13.635978], [-0.002268, 1.735031, 12.647771], [1.949586, 3.5291, 11.720444], [1.948518, 0.890778, 10.908794], [-0.002535, 2.636533, 10.009817], [1.947684, 4.382602, 9.11021], [1.946972, 1.74981, 8.291653], [3.903775, 3.539313, 7.36694], [-0.005034, 0.867917, 6.399515], [1.94482, 2.594529, 5.802258], [1.96535, 5.518105, 15.439956], [3.916565, 7.332366, 16.649909], [1.964059, 9.054684, 17.290825], [1.970493, 6.380399, 18.225944], [3.918049, 8.192837, 19.14529], [0.010735, 5.565705, 19.987474], [3.890043, 6.219898, 0.860611], [5.841242, 8.057845, 1.768471], [5.841917, 5.381086, 2.746949], [3.892414, 7.101261, 3.350783], [3.891703, 4.355489, 4.565928], [3.906209, 7.063522, 14.20334], [5.861368, 8.776562, 13.642871], [1.949277, 6.106755, 12.641508], [3.903122, 7.897187, 11.719241], [3.903275, 5.261592, 10.905843], [1.947821, 7.006251, 10.005134], [3.900479, 8.751981, 9.112672], [3.90326, 6.120666, 8.29414], [5.854179, 7.914018, 7.366263], [1.944463, 5.244389, 6.404676], [3.908841, 6.95269, 5.80122], [3.911391, 1.142454, 15.449137], [5.877987, 2.961624, 16.651527], [3.916633, 4.679986, 17.27627], [3.917509, 2.045322, 18.261032], [5.838098, 3.809775, 19.174119], [1.991217, 1.225149, 20.017962], [5.840098, 1.832253, 0.872486], [-0.031793, 3.639153, 1.762082], [-0.043237, 1.01607, 2.711726], [5.840717, 2.765526, 3.331431], [5.845899, 8.744702, 4.555551], [5.857382, 2.692883, 14.204929], [-0.00112, 4.406816, 13.644643], [3.904138, 1.734367, 12.643373], [5.858718, 3.52783, 11.72038], [5.858699, 0.890937, 10.911875], [3.900198, 2.636408, 10.009437], [5.856277, 4.382314, 9.11494], [5.855567, 1.746608, 8.308824], [-0.011707, 3.539379, 7.366944], [3.893622, 0.868296, 6.400062], [5.853778, 2.572708, 5.80912], [5.85587, 5.516072, 15.438275], [0.009702, 7.330129, 16.658412], [5.867794, 9.053679, 17.291818], [5.864223, 6.380929, 18.225759], [0.010639, 8.184292, 19.15084], [3.919039, 5.533679, 20.016892], [-0.024856, 6.219773, 0.860376], [1.933081, 8.027895, 1.776341], [1.9343, 5.379124, 2.752704], [-0.025029, 7.101037, 3.350373], [-0.015048, 4.354936, 4.565613], [-0.003692, 7.061982, 14.212395], [1.950536, 8.775384, 13.645406], [5.860546, 6.105393, 12.641307], [-0.002949, 7.896982, 11.723643], [-0.004205, 5.260648, 10.907593], [5.857823, 7.007596, 10.008087], [-0.00458, 8.751863, 9.113017], [-0.008977, 6.120362, 8.29392], [1.945838, 7.906374, 7.363201], [5.852513, 5.235799, 6.402842], [-0.018575, 6.95243, 5.800858]]}, "relaxed_by_dft_angstrom": {"symbols": ["Pd", "Pd", "Pd", "Pd", "Pd", "Pd", "Pd", "Pd", "Pd", "Pd", "Pd", "Pd", "Pd", "Pd", "Pd", "Pd", "Pd", "Pd", "Pd", "Pd", "Pd", "Pd", "Pd", "Pd", "Pd", "Pd", "Pd", "Pd", "Pd", "Pd", "Pd", "Pd", "Pd", "Pd", "Pd", "Pd", "Pd", "Pd", "Pd", "Pd", "Pd", "Pd", "Pd", "Pd", "Pd", "Pd", "Pd", "Pd", "Pd", "Pd", "Ta", "Pd", "Pd", "Pd", "Pd", "Pd", "Pd", "Pd", "Pd", "Pd", "Pd", "Pd", "Pd", "Pd", "Pd", "Pd", "Pd", "Pd", "Pd", "Pd", "Pd", "Pd", "Pd", "Pd", "Pd", "Pd", "Pd", "Pd", "Pd", "Pd", "Pd", "Pd", "Pd", "Pd", "Pd", "Pd", "Pd", "Pd"], "cell": [[7.8162, 0.0, 0.0], [0.0, 8.738777, 0.0], [-1.921483, 1.092347, 19.982565]], "positions": [[0.002047, 1.146735, 15.466266], [1.956782, 2.96679, 16.651521], [0.007593, 4.686432, 17.268549], [0.008911, 2.025498, 18.240669], [1.99907, 3.809268, 19.169724], [5.848348, 1.227283, 20.019751], [1.932478, 1.85795, 0.862901], [3.901325, 3.637822, 1.755753], [3.901886, 1.019534, 2.718085], [1.933718, 2.735826, 3.349873], [1.939495, 8.702068, 4.580091], [1.952959, 2.686676, 14.200866], [3.905705, 4.402344, 13.646778], [-0.001981, 1.724046, 12.647574], [1.947841, 3.517972, 11.715275], [1.947778, 0.879216, 10.914543], [-0.00282, 2.636029, 10.008076], [1.947592, 4.390199, 9.104822], [1.947105, 1.754721, 8.297834], [3.904379, 3.541782, 7.363815], [-0.004892, 0.868932, 6.394863], [1.945996, 2.588251, 5.807225], [1.958993, 5.518962, 15.44056], [3.917057, 7.339987, 16.648902], [1.965027, 9.05831, 17.296495], [1.971903, 6.3832, 18.223756], [3.918126, 8.195413, 19.147128], [0.010292, 5.569168, 19.985383], [3.895488, 6.223931, 0.860706], [5.841174, 8.077979, 1.772182], [5.842314, 5.387133, 2.744215], [3.893464, 7.10636, 3.352192], [3.894891, 4.359526, 4.56083], [3.905869, 7.054435, 14.198783], [5.860093, 8.771951, 13.657486], [1.949005, 6.096366, 12.639844], [3.902684, 7.886878, 11.717032], [3.902603, 5.250692, 10.909043], [1.947846, 7.004343, 10.00543], [3.89985, 8.758446, 9.111645], [3.904061, 6.123251, 8.297867], [5.85476, 7.919009, 7.368609], [1.945142, 5.240956, 6.393092], [3.905954, 6.952785, 5.811516], [3.910933, 1.145662, 15.453677], [5.87691, 2.966859, 16.650335], [3.915679, 4.684876, 17.262799], [3.917783, 2.050287, 18.263553], [5.837177, 3.809402, 19.169535], [1.988828, 1.22716, 20.019122], [5.840637, 1.839484, 0.87035], [-0.035019, 3.637774, 1.755998], [-0.034032, 1.019692, 2.718701], [5.841035, 2.760396, 3.32413], [5.847104, 8.738817, 4.564834], [5.858354, 2.685882, 14.19931], [-0.00224, 4.403282, 13.656289], [3.903358, 1.724686, 12.642037], [5.859222, 3.516517, 11.715482], [5.858505, 0.880444, 10.9155], [3.899736, 2.63622, 10.008122], [5.856176, 4.38841, 9.110703], [5.855711, 1.75167, 8.312339], [-0.011459, 3.542598, 7.363103], [3.895089, 0.869423, 6.395387], [5.854787, 2.5729, 5.80717], [5.861511, 5.51848, 15.440517], [0.008806, 7.334931, 16.659016], [5.86709, 9.05842, 17.296945], [5.862317, 6.383292, 18.223713], [0.009911, 8.183112, 19.152591], [3.918644, 5.536105, 20.006466], [-0.030915, 6.224139, 0.86079], [1.933381, 8.025093, 1.776527], [1.934331, 5.380267, 2.740198], [-0.025828, 7.106653, 3.352046], [-0.017049, 4.358793, 4.560633], [-0.003084, 7.05832, 14.207265], [1.951359, 8.771412, 13.661355], [5.860323, 6.095977, 12.639192], [-0.003925, 7.885979, 11.71973], [-0.004462, 5.250128, 10.909955], [5.857034, 7.006209, 10.007192], [-0.004279, 8.757881, 9.11179], [-0.009481, 6.123332, 8.297774], [1.946114, 7.908796, 7.367547], [5.852585, 5.236986, 6.391037], [-0.014183, 6.951652, 5.811104]]}}, {"cell": "Σ5(210) tilt boundary with one Ta", "site": "interstitial, 10 neighbours at 2.41–2.79 Å and the next at 3.53", "energy_from_the_grain_eV": 0.357, "k_mesh": [4, 4, 2], "energy_eV": -624683.0498221406, "stress_GPa": [[0.2602, -0.0008, 0.0654], [-0.0008, -0.1597, -0.012], [0.0654, -0.012, -2.8119]], "total_site_moment_bohr_magnetons": 0.0, "start_made_by": "relaxation in the learned potential PET-OMat", "start_angstrom": {"symbols": ["Pd", "Pd", "Pd", "Pd", "Pd", "Pd", "Pd", "Pd", "Pd", "Pd", "Pd", "Pd", "Pd", "Pd", "Pd", "Pd", "Pd", "Pd", "Pd", "Pd", "Pd", "Pd", "Pd", "Pd", "Pd", "Pd", "Pd", "Pd", "Pd", "Pd", "Pd", "Pd", "Pd", "Pd", "Pd", "Pd", "Pd", "Pd", "Pd", "Pd", "Pd", "Pd", "Pd", "Pd", "Pd", "Pd", "Pd", "Pd", "Pd", "Pd", "Pd", "Pd", "Pd", "Pd", "Pd", "Pd", "Pd", "Pd", "Pd", "Pd", "Pd", "Pd", "Pd", "Pd", "Pd", "Pd", "Pd", "Pd", "Pd", "Pd", "Pd", "Pd", "Pd", "Pd", "Pd", "Pd", "Pd", "Pd", "Pd", "Pd", "Pd", "Pd", "Pd", "Pd", "Pd", "Pd", "Pd", "Pd", "Ta"], "cell": [[7.8162, 0.0, 0.0], [0.0, 8.738777, 0.0], [-1.921483, 1.092347, 19.982565]], "positions": [[-0.006032, 0.887595, 15.325655], [2.280662, 2.940727, 16.677608], [0.000585, 4.81398, 17.616726], [-0.001037, 2.096271, 18.136899], [1.989309, 3.866658, 19.210615], [5.910354, 1.226758, 20.034647], [1.923598, 1.900356, 0.854598], [3.883076, 3.713782, 1.83894], [3.872878, 1.049339, 2.7664], [1.925372, 2.751139, 3.349611], [1.931811, 8.757851, 4.580922], [1.966479, 2.628394, 14.156178], [3.900768, 4.376614, 13.603447], [-0.008394, 1.690059, 12.579429], [1.969221, 3.493882, 11.64537], [1.934331, 0.853978, 10.845592], [-0.009778, 2.623677, 9.969059], [1.946174, 4.382338, 9.060725], [1.936818, 1.75278, 8.263908], [3.890305, 3.557584, 7.34728], [-0.015283, 0.900905, 6.387101], [1.937765, 2.617583, 5.794109], [1.865873, 5.40418, 15.464634], [3.908389, 7.378868, 16.655446], [1.940541, 9.07904, 17.286307], [1.971458, 6.490177, 18.315499], [3.908623, 8.198958, 19.19803], [0.002648, 5.645565, 20.163522], [3.870356, 6.274263, 0.923604], [5.831127, 8.074737, 1.789737], [5.834616, 5.423058, 2.829824], [3.889649, 7.156937, 3.36797], [3.891219, 4.366121, 4.600271], [3.899801, 6.99254, 14.209415], [5.835648, 8.711716, 13.545749], [1.971062, 6.082654, 12.592284], [3.898354, 7.860699, 11.683912], [3.897721, 5.234761, 10.855323], [1.946964, 6.990157, 9.965451], [3.895288, 8.742308, 9.078825], [3.894699, 6.126322, 8.262261], [5.848404, 7.931229, 7.345283], [1.938186, 5.273245, 6.371665], [3.892861, 6.990011, 5.800526], [3.902159, 1.029127, 15.351871], [5.528529, 2.937933, 16.677553], [3.906532, 4.851034, 17.407193], [3.906653, 1.96484, 18.441184], [5.82841, 3.866047, 19.209378], [1.9085, 1.226659, 20.034135], [5.831911, 1.891704, 0.929865], [-0.033473, 3.713696, 1.838233], [-0.021625, 1.050595, 2.764938], [5.832997, 2.754069, 3.37589], [5.838518, 8.769604, 4.5777], [5.83446, 2.628859, 14.155348], [-0.009036, 4.40563, 13.367931], [3.899174, 1.694069, 12.55827], [5.82731, 3.493353, 11.644464], [5.861675, 0.85313, 10.847998], [3.895688, 2.612349, 9.94995], [5.84546, 4.380519, 9.061013], [5.85385, 1.750746, 8.272731], [-0.011173, 3.558304, 7.351184], [3.890446, 0.901384, 6.388868], [5.847213, 2.619049, 5.814039], [5.941378, 5.403532, 15.464872], [-0.001457, 7.29406, 16.661975], [5.872074, 9.078258, 17.288918], [5.844983, 6.488675, 18.315561], [0.001175, 8.245249, 19.15017], [3.910061, 5.623138, 20.100499], [-0.02235, 6.27391, 0.920963], [1.925679, 8.071064, 1.808753], [1.925391, 5.431153, 2.880165], [-0.039562, 7.159966, 3.361134], [-0.028197, 4.364546, 4.60065], [-0.007525, 6.999231, 14.180147], [1.965456, 8.711485, 13.545372], [5.82725, 6.083188, 12.591874], [-0.009513, 7.849838, 11.686534], [-0.010909, 5.249035, 10.795285], [5.846968, 6.990175, 9.964631], [-0.011221, 8.741705, 9.082122], [-0.012726, 6.133368, 8.240833], [1.938996, 7.928494, 7.34625], [5.845089, 5.275123, 6.381727], [-0.0156, 6.991015, 5.789983], [-0.005749, 3.397849, 15.645734]]}, "relaxed_by_dft_angstrom": {"symbols": ["Pd", "Pd", "Pd", "Pd", "Pd", "Pd", "Pd", "Pd", "Pd", "Pd", "Pd", "Pd", "Pd", "Pd", "Pd", "Pd", "Pd", "Pd", "Pd", "Pd", "Pd", "Pd", "Pd", "Pd", "Pd", "Pd", "Pd", "Pd", "Pd", "Pd", "Pd", "Pd", "Pd", "Pd", "Pd", "Pd", "Pd", "Pd", "Pd", "Pd", "Pd", "Pd", "Pd", "Pd", "Pd", "Pd", "Pd", "Pd", "Pd", "Pd", "Pd", "Pd", "Pd", "Pd", "Pd", "Pd", "Pd", "Pd", "Pd", "Pd", "Pd", "Pd", "Pd", "Pd", "Pd", "Pd", "Pd", "Pd", "Pd", "Pd", "Pd", "Pd", "Pd", "Pd", "Pd", "Pd", "Pd", "Pd", "Pd", "Pd", "Pd", "Pd", "Pd", "Pd", "Pd", "Pd", "Pd", "Pd", "Ta"], "cell": [[7.8162, 0.0, 0.0], [0.0, 8.738777, 0.0], [-1.921483, 1.092347, 19.982565]], "positions": [[-0.007805, 0.89796, 15.317178], [2.284073, 2.945637, 16.668775], [0.001138, 4.82905, 17.598113], [-0.001026, 2.101802, 18.12586], [1.978896, 3.874587, 19.206027], [5.906693, 1.232046, 20.037187], [1.923214, 1.901975, 0.849797], [3.878357, 3.716048, 1.835437], [3.876198, 1.049578, 2.777215], [1.925954, 2.749401, 3.347952], [1.933509, 8.757178, 4.583646], [1.959803, 2.624195, 14.150928], [3.899607, 4.362622, 13.589693], [-0.008891, 1.680544, 12.567728], [1.964886, 3.488287, 11.638735], [1.935277, 0.843253, 10.849969], [-0.010166, 2.619331, 9.967602], [1.945358, 4.385558, 9.053957], [1.936332, 1.755303, 8.266328], [3.890599, 3.560521, 7.345336], [-0.014842, 0.896791, 6.377987], [1.939481, 2.61181, 5.798588], [1.880234, 5.418844, 15.475157], [3.907408, 7.379363, 16.655651], [1.944041, 9.084804, 17.291745], [1.969824, 6.497472, 18.319458], [3.90892, 8.20653, 19.191983], [0.002417, 5.653622, 20.161116], [3.871981, 6.277827, 0.925022], [5.831859, 8.076856, 1.790124], [5.835836, 5.42472, 2.843254], [3.8873, 7.158908, 3.367982], [3.89397, 4.360939, 4.597614], [3.899455, 6.974633, 14.206615], [5.825359, 8.703134, 13.553287], [1.96671, 6.07271, 12.591859], [3.897356, 7.84966, 11.682156], [3.896963, 5.224047, 10.851591], [1.945199, 6.984989, 9.967791], [3.894932, 8.745037, 9.076818], [3.894333, 6.130356, 8.26468], [5.8498, 7.931851, 7.347776], [1.938799, 5.269934, 6.356948], [3.894494, 6.98401, 5.806015], [3.902522, 1.036605, 15.3515], [5.525235, 2.943304, 16.668541], [3.906226, 4.849188, 17.43092], [3.906473, 1.97591, 18.4398], [5.839408, 3.874233, 19.204325], [1.911556, 1.23177, 20.037146], [5.831661, 1.898119, 0.921328], [-0.028014, 3.715716, 1.834786], [-0.023761, 1.050626, 2.776353], [5.833647, 2.756349, 3.37104], [5.839215, 8.767578, 4.578509], [5.840914, 2.625034, 14.150142], [-0.008929, 4.40342, 13.389139], [3.898653, 1.688498, 12.550989], [5.830151, 3.487741, 11.638084], [5.859349, 0.842654, 10.85116], [3.89486, 2.607625, 9.948593], [5.845611, 4.383682, 9.054742], [5.854139, 1.75361, 8.274495], [-0.01074, 3.560696, 7.349023], [3.891421, 0.896744, 6.38204], [5.847461, 2.612233, 5.816397], [5.925592, 5.417742, 15.475641], [-0.000335, 7.31417, 16.664131], [5.8685, 9.084023, 17.294326], [5.846828, 6.495764, 18.317706], [0.000895, 8.251509, 19.154052], [3.91002, 5.629847, 20.10864], [-0.024273, 6.277253, 0.922643], [1.92607, 8.077307, 1.806456], [1.925793, 5.432356, 2.896923], [-0.035499, 7.162194, 3.362028], [-0.029169, 4.356571, 4.599021], [-0.008789, 6.998283, 14.180136], [1.973417, 8.703016, 13.553899], [5.830248, 6.072689, 12.591429], [-0.010149, 7.839889, 11.686839], [-0.011242, 5.236719, 10.799795], [5.847491, 6.985026, 9.967372], [-0.011519, 8.744449, 9.079428], [-0.012177, 6.134792, 8.245645], [1.938458, 7.928954, 7.347818], [5.84585, 5.271395, 6.370095], [-0.015361, 6.984063, 5.795788], [-0.0052, 3.393487, 15.656706]]}}, {"cell": "clean Σ9(221) tilt boundary", "k_mesh": [4, 4, 2], "energy_eV": -670623.1949823946, "stress_GPa": [[1.4037, -0.0, 0.0], [-0.0, 0.1951, 0.0384], [0.0, 0.0384, -0.5038]], "total_site_moment_bohr_magnetons": 0.0, "start_made_by": "relaxation in the learned potential PET-OMat", "start_angstrom": {"symbols": ["Pd", "Pd", "Pd", "Pd", "Pd", "Pd", "Pd", "Pd", "Pd", "Pd", "Pd", "Pd", "Pd", "Pd", "Pd", "Pd", "Pd", "Pd", "Pd", "Pd", "Pd", "Pd", "Pd", "Pd", "Pd", "Pd", "Pd", "Pd", "Pd", "Pd", "Pd", "Pd", "Pd", "Pd", "Pd", "Pd", "Pd", "Pd", "Pd", "Pd", "Pd", "Pd", "Pd", "Pd", "Pd", "Pd", "Pd", "Pd", "Pd", "Pd", "Pd", "Pd", "Pd", "Pd", "Pd", "Pd", "Pd", "Pd", "Pd", "Pd", "Pd", "Pd", "Pd", "Pd", "Pd", "Pd", "Pd", "Pd", "Pd", "Pd", "Pd", "Pd", "Pd", "Pd", "Pd", "Pd", "Pd", "Pd", "Pd", "Pd", "Pd", "Pd", "Pd", "Pd", "Pd", "Pd", "Pd", "Pd", "Pd", "Pd", "Pd", "Pd", "Pd", "Pd", "Pd", "Pd"], "cell": [[8.290332, -0.0, -0.0], [0.0, 8.290332, -0.0], [-0.0, -0.829033, 21.45435]], "positions": [[0.69527, 4.89909, 16.166344], [2.076992, 0.810396, 17.327598], [0.69527, 3.049759, 17.936848], [2.076992, 5.432188, 18.452861], [0.69527, -0.615009, 19.150473], [2.076992, 1.679706, 19.903802], [0.69527, 4.024888, 20.475578], [2.076992, 6.334565, 21.094363], [0.69527, 1.134048, 0.386601], [2.076992, 3.443725, 1.005386], [0.69527, 5.788907, 1.577162], [2.076992, 8.083622, 2.330491], [0.69527, 2.036425, 3.028103], [2.076992, 4.418855, 3.544117], [0.69527, 6.658217, 4.153366], [2.076992, 2.569524, 5.31462], [2.076992, 7.167087, 15.620691], [0.69527, 1.235042, 15.027738], [2.076992, 3.478372, 14.340976], [0.69527, 5.801239, 13.632337], [2.076992, -0.168265, 13.031997], [0.69527, 2.124905, 12.386437], [2.076992, 4.421318, 11.703993], [0.69527, 6.730437, 11.05559], [2.076992, 0.738176, 10.425375], [0.69527, 3.047296, 9.776971], [2.076992, 5.343708, 9.094527], [0.69527, 7.636878, 8.448967], [2.076992, 1.667375, 7.848627], [0.69527, 3.990242, 7.139988], [2.076992, 6.233572, 6.453226], [0.69527, 0.301526, 5.860273], [3.458714, 4.89909, 16.166344], [4.840436, 0.810396, 17.327598], [3.458714, 3.049759, 17.936848], [4.840436, 5.432188, 18.452861], [3.458714, -0.615009, 19.150473], [4.840436, 1.679706, 19.903802], [3.458714, 4.024888, 20.475578], [4.840436, 6.334565, 21.094363], [3.458714, 1.134048, 0.386601], [4.840436, 3.443725, 1.005386], [3.458714, 5.788907, 1.577162], [4.840436, 8.083622, 2.330491], [3.458714, 2.036425, 3.028103], [4.840436, 4.418855, 3.544117], [3.458714, 6.658217, 4.153366], [4.840436, 2.569524, 5.31462], [4.840436, 7.167087, 15.620691], [3.458714, 1.235042, 15.027738], [4.840436, 3.478372, 14.340976], [3.458714, 5.801239, 13.632337], [4.840436, -0.168265, 13.031997], [3.458714, 2.124905, 12.386437], [4.840436, 4.421318, 11.703993], [3.458714, 6.730437, 11.05559], [4.840436, 0.738176, 10.425375], [3.458714, 3.047296, 9.776971], [4.840436, 5.343708, 9.094527], [3.458714, 7.636878, 8.448967], [4.840436, 1.667375, 7.848627], [3.458714, 3.990242, 7.139988], [4.840436, 6.233572, 6.453226], [3.458714, 0.301526, 5.860273], [6.222158, 4.89909, 16.166344], [7.60388, 0.810396, 17.327598], [6.222158, 3.049759, 17.936848], [7.60388, 5.432188, 18.452861], [6.222158, -0.615009, 19.150473], [7.60388, 1.679706, 19.903802], [6.222158, 4.024888, 20.475578], [7.60388, 6.334565, 21.094363], [6.222158, 1.134048, 0.386601], [7.60388, 3.443725, 1.005386], [6.222158, 5.788907, 1.577162], [7.60388, 8.083622, 2.330491], [6.222158, 2.036425, 3.028103], [7.60388, 4.418855, 3.544117], [6.222158, 6.658217, 4.153366], [7.60388, 2.569524, 5.31462], [7.60388, 7.167087, 15.620691], [6.222158, 1.235042, 15.027738], [7.60388, 3.478372, 14.340976], [6.222158, 5.801239, 13.632337], [7.60388, -0.168265, 13.031997], [6.222158, 2.124905, 12.386437], [7.60388, 4.421318, 11.703993], [6.222158, 6.730437, 11.05559], [7.60388, 0.738176, 10.425375], [6.222158, 3.047296, 9.776971], [7.60388, 5.343708, 9.094527], [6.222158, 7.636878, 8.448967], [7.60388, 1.667375, 7.848627], [6.222158, 3.990242, 7.139988], [7.60388, 6.233572, 6.453226], [6.222158, 0.301526, 5.860273]]}, "relaxed_by_dft_angstrom": {"symbols": ["Pd", "Pd", "Pd", "Pd", "Pd", "Pd", "Pd", "Pd", "Pd", "Pd", "Pd", "Pd", "Pd", "Pd", "Pd", "Pd", "Pd", "Pd", "Pd", "Pd", "Pd", "Pd", "Pd", "Pd", "Pd", "Pd", "Pd", "Pd", "Pd", "Pd", "Pd", "Pd", "Pd", "Pd", "Pd", "Pd", "Pd", "Pd", "Pd", "Pd", "Pd", "Pd", "Pd", "Pd", "Pd", "Pd", "Pd", "Pd", "Pd", "Pd", "Pd", "Pd", "Pd", "Pd", "Pd", "Pd", "Pd", "Pd", "Pd", "Pd", "Pd", "Pd", "Pd", "Pd", "Pd", "Pd", "Pd", "Pd", "Pd", "Pd", "Pd", "Pd", "Pd", "Pd", "Pd", "Pd", "Pd", "Pd", "Pd", "Pd", "Pd", "Pd", "Pd", "Pd", "Pd", "Pd", "Pd", "Pd", "Pd", "Pd", "Pd", "Pd", "Pd", "Pd", "Pd", "Pd"], "cell": [[8.290332, 0.0, 0.0], [0.0, 8.290332, 0.0], [0.0, -0.829033, 21.45435]], "positions": [[0.69527, 4.89909, 16.166344], [2.076992, 0.810396, 17.327598], [0.69527, 3.049759, 17.936848], [2.076992, 5.432188, 18.452861], [0.69527, -0.615009, 19.150473], [2.076992, 1.679706, 19.903802], [0.69527, 4.024888, 20.475578], [2.076992, 6.334565, 21.094363], [0.69527, 1.134048, 0.386601], [2.076992, 3.443725, 1.005386], [0.69527, 5.788907, 1.577162], [2.076992, 8.083622, 2.330491], [0.69527, 2.036425, 3.028103], [2.076992, 4.418855, 3.544117], [0.69527, 6.658217, 4.153366], [2.076992, 2.569524, 5.31462], [2.076992, 7.167087, 15.620691], [0.69527, 1.235042, 15.027738], [2.076992, 3.478372, 14.340976], [0.69527, 5.801239, 13.632337], [2.076992, -0.168265, 13.031997], [0.69527, 2.124905, 12.386437], [2.076992, 4.421318, 11.703993], [0.69527, 6.730437, 11.05559], [2.076992, 0.738176, 10.425375], [0.69527, 3.047296, 9.776971], [2.076992, 5.343708, 9.094527], [0.69527, 7.636878, 8.448967], [2.076992, 1.667375, 7.848627], [0.69527, 3.990242, 7.139988], [2.076992, 6.233572, 6.453226], [0.69527, 0.301526, 5.860273], [3.458714, 4.89909, 16.166344], [4.840436, 0.810396, 17.327598], [3.458714, 3.049759, 17.936848], [4.840436, 5.432188, 18.452861], [3.458714, -0.615009, 19.150473], [4.840436, 1.679706, 19.903802], [3.458714, 4.024888, 20.475578], [4.840436, 6.334565, 21.094363], [3.458714, 1.134048, 0.386601], [4.840436, 3.443725, 1.005386], [3.458714, 5.788907, 1.577162], [4.840436, 8.083622, 2.330491], [3.458714, 2.036425, 3.028103], [4.840436, 4.418855, 3.544117], [3.458714, 6.658217, 4.153366], [4.840436, 2.569524, 5.31462], [4.840436, 7.167087, 15.620691], [3.458714, 1.235042, 15.027738], [4.840436, 3.478372, 14.340976], [3.458714, 5.801239, 13.632337], [4.840436, -0.168265, 13.031997], [3.458714, 2.124905, 12.386437], [4.840436, 4.421318, 11.703993], [3.458714, 6.730437, 11.05559], [4.840436, 0.738176, 10.425375], [3.458714, 3.047296, 9.776971], [4.840436, 5.343708, 9.094527], [3.458714, 7.636878, 8.448967], [4.840436, 1.667375, 7.848627], [3.458714, 3.990242, 7.139988], [4.840436, 6.233572, 6.453226], [3.458714, 0.301526, 5.860273], [6.222158, 4.89909, 16.166344], [7.60388, 0.810396, 17.327598], [6.222158, 3.049759, 17.936848], [7.60388, 5.432188, 18.452861], [6.222158, -0.615009, 19.150473], [7.60388, 1.679706, 19.903802], [6.222158, 4.024888, 20.475578], [7.60388, 6.334565, 21.094363], [6.222158, 1.134048, 0.386601], [7.60388, 3.443725, 1.005386], [6.222158, 5.788907, 1.577162], [7.60388, 8.083622, 2.330491], [6.222158, 2.036425, 3.028103], [7.60388, 4.418855, 3.544117], [6.222158, 6.658217, 4.153366], [7.60388, 2.569524, 5.31462], [7.60388, 7.167087, 15.620691], [6.222158, 1.235042, 15.027738], [7.60388, 3.478372, 14.340976], [6.222158, 5.801239, 13.632337], [7.60388, -0.168265, 13.031997], [6.222158, 2.124905, 12.386437], [7.60388, 4.421318, 11.703993], [6.222158, 6.730437, 11.05559], [7.60388, 0.738176, 10.425375], [6.222158, 3.047296, 9.776971], [7.60388, 5.343708, 9.094527], [6.222158, 7.636878, 8.448967], [7.60388, 1.667375, 7.848627], [6.222158, 3.990242, 7.139988], [7.60388, 6.233572, 6.453226], [6.222158, 0.301526, 5.860273]]}}, {"cell": "Σ9(221) tilt boundary with one Ta", "site": "in place of one Pd, 0.0 Å from site 8, with like sites only 2.76 Å apart, 12 neighbours at 2.68–2.77 Å and the next at 3.88", "energy_from_the_grain_eV": -0.08, "k_mesh": [4, 4, 2], "energy_eV": -673585.0093499079, "stress_GPa": [[1.2141, -0.0, 0.0], [-0.0, 0.024, 0.0672], [0.0, 0.0672, -0.6745]], "total_site_moment_bohr_magnetons": 0.0, "start_made_by": "relaxation in the learned potential PET-OMat", "start_angstrom": {"symbols": ["Pd", "Pd", "Pd", "Pd", "Pd", "Pd", "Ta", "Pd", "Pd", "Pd", "Pd", "Pd", "Pd", "Pd", "Pd", "Pd", "Pd", "Pd", "Pd", "Pd", "Pd", "Pd", "Pd", "Pd", "Pd", "Pd", "Pd", "Pd", "Pd", "Pd", "Pd", "Pd", "Pd", "Pd", "Pd", "Pd", "Pd", "Pd", "Pd", "Pd", "Pd", "Pd", "Pd", "Pd", "Pd", "Pd", "Pd", "Pd", "Pd", "Pd", "Pd", "Pd", "Pd", "Pd", "Pd", "Pd", "Pd", "Pd", "Pd", "Pd", "Pd", "Pd", "Pd", "Pd", "Pd", "Pd", "Pd", "Pd", "Pd", "Pd", "Pd", "Pd", "Pd", "Pd", "Pd", "Pd", "Pd", "Pd", "Pd", "Pd", "Pd", "Pd", "Pd", "Pd", "Pd", "Pd", "Pd", "Pd", "Pd", "Pd", "Pd", "Pd", "Pd", "Pd", "Pd", "Pd"], "cell": [[8.290332, 0.0, 0.0], [0.0, 8.290332, 0.0], [0.0, -0.829033, 21.45435]], "positions": [[0.696214, 4.915722, 16.163203], [2.08422, 0.801018, 17.333793], [0.696214, 3.066423, 17.969203], [2.061693, 5.422262, 18.492801], [0.696214, -0.605845, 19.16247], [2.060081, 1.705382, 19.911565], [0.696214, 4.028254, 20.464253], [2.059154, 6.307864, 21.09465], [0.696214, 1.139142, 0.390499], [2.061312, 3.483142, 0.981241], [0.696214, 5.787752, 1.559699], [2.07726, 8.083568, 2.335905], [0.696214, 2.044498, 3.013061], [2.081826, 4.426316, 3.548498], [0.696214, 6.656436, 4.175208], [2.0746, 2.567664, 5.311594], [2.077642, 7.169839, 15.616076], [0.696214, 1.232195, 15.032535], [2.078015, 3.477897, 14.347777], [0.696214, 5.802834, 13.629126], [2.078226, -0.165925, 13.031286], [0.696214, 2.128728, 12.391994], [2.078267, 4.422595, 11.707322], [0.696214, 6.732756, 11.056644], [2.07807, 0.743607, 10.430308], [0.696214, 3.051519, 9.779523], [2.078136, 5.345932, 9.09781], [0.696214, 7.643836, 8.45831], [2.077964, 1.674208, 7.852695], [0.696214, 3.994702, 7.136909], [2.078178, 6.242124, 6.466509], [0.696214, 0.307349, 5.869258], [3.455616, 4.904807, 16.171195], [4.84138, 0.803541, 17.332628], [3.459443, 3.043681, 17.928697], [4.84138, 5.415275, 18.461589], [3.46756, -0.617097, 19.169077], [4.84138, 1.694021, 19.907876], [3.411211, 4.026602, 20.470223], [4.84138, 6.332823, 21.107284], [3.46262, 1.153638, 0.395435], [4.84138, 3.476995, 1.011437], [3.461701, 5.801465, 1.590138], [4.84138, 8.092391, 2.342215], [3.461009, 2.040878, 3.028584], [4.84138, 4.427471, 3.558506], [3.45938, 6.66574, 4.166927], [4.84138, 2.572698, 5.318885], [4.84138, 7.165952, 15.623785], [3.459006, 1.234842, 15.033021], [4.84138, 3.474455, 14.344667], [3.460641, 5.79983, 13.636401], [4.84138, -0.167443, 13.037125], [3.459262, 2.126771, 12.390767], [4.84138, 4.421919, 11.708084], [3.459556, 6.732149, 11.060819], [4.84138, 0.741864, 10.432219], [3.45975, 3.051129, 9.780341], [4.84138, 5.346079, 9.099054], [3.460112, 7.642209, 8.45787], [4.84138, 1.673149, 7.854812], [3.458449, 3.993969, 7.139528], [4.84138, 6.239026, 6.463558], [3.460078, 0.307384, 5.870863], [6.227144, 4.904807, 16.171195], [7.598541, 0.801018, 17.333793], [6.223317, 3.043681, 17.928697], [7.621068, 5.422262, 18.492801], [6.2152, -0.617097, 19.169077], [7.622679, 1.705382, 19.911565], [6.271549, 4.026602, 20.470223], [7.623606, 6.307864, 21.09465], [6.22014, 1.153638, 0.395435], [7.621449, 3.483142, 0.981241], [6.22106, 5.801465, 1.590138], [7.605501, 8.083568, 2.335905], [6.221751, 2.040878, 3.028584], [7.600934, 4.426316, 3.548498], [6.223381, 6.66574, 4.166927], [7.60816, 2.567664, 5.311594], [7.605119, 7.169839, 15.616076], [6.223755, 1.234842, 15.033021], [7.604746, 3.477897, 14.347777], [6.222119, 5.79983, 13.636401], [7.604534, -0.165925, 13.031286], [6.223499, 2.126771, 12.390767], [7.604494, 4.422595, 11.707322], [6.223204, 6.732149, 11.060819], [7.604691, 0.743607, 10.430308], [6.22301, 3.051129, 9.780341], [7.604625, 5.345932, 9.09781], [6.222648, 7.642209, 8.45787], [7.604797, 1.674208, 7.852695], [6.224312, 3.993969, 7.139528], [7.604583, 6.242124, 6.466509], [6.222683, 0.307384, 5.870863]]}, "relaxed_by_dft_angstrom": {"symbols": ["Pd", "Pd", "Pd", "Pd", "Pd", "Pd", "Ta", "Pd", "Pd", "Pd", "Pd", "Pd", "Pd", "Pd", "Pd", "Pd", "Pd", "Pd", "Pd", "Pd", "Pd", "Pd", "Pd", "Pd", "Pd", "Pd", "Pd", "Pd", "Pd", "Pd", "Pd", "Pd", "Pd", "Pd", "Pd", "Pd", "Pd", "Pd", "Pd", "Pd", "Pd", "Pd", "Pd", "Pd", "Pd", "Pd", "Pd", "Pd", "Pd", "Pd", "Pd", "Pd", "Pd", "Pd", "Pd", "Pd", "Pd", "Pd", "Pd", "Pd", "Pd", "Pd", "Pd", "Pd", "Pd", "Pd", "Pd", "Pd", "Pd", "Pd", "Pd", "Pd", "Pd", "Pd", "Pd", "Pd", "Pd", "Pd", "Pd", "Pd", "Pd", "Pd", "Pd", "Pd", "Pd", "Pd", "Pd", "Pd", "Pd", "Pd", "Pd", "Pd", "Pd", "Pd", "Pd", "Pd"], "cell": [[8.290332, 0.0, 0.0], [0.0, 8.290332, 0.0], [0.0, -0.829033, 21.45435]], "positions": [[0.696214, 4.926221, 16.170797], [2.081199, 0.786756, 17.340306], [0.696214, 3.060028, 17.963281], [2.066435, 5.411183, 18.493262], [0.696214, -0.61125, 19.1683], [2.059722, 1.708243, 19.912943], [0.696214, 4.021531, 20.459849], [2.058576, 6.299289, 21.098738], [0.696214, 1.135972, 0.386749], [2.061923, 3.484043, 0.984416], [0.696214, 5.777273, 1.554991], [2.076244, 8.087216, 2.323357], [0.696214, 2.053183, 3.015326], [2.082822, 4.436423, 3.55032], [0.696214, 6.675744, 4.165332], [2.074322, 2.572106, 5.31217], [2.079555, 7.17134, 15.603732], [0.696214, 1.231875, 15.039322], [2.076274, 3.480537, 14.353458], [0.696214, 5.803989, 13.624979], [2.078908, -0.164269, 13.026309], [0.696214, 2.133098, 12.400345], [2.077904, 4.421873, 11.710446], [0.696214, 6.7279, 11.046702], [2.077846, 0.748168, 10.440599], [0.696214, 3.051918, 9.778109], [2.078257, 5.34213, 9.090364], [0.696214, 7.642329, 8.461887], [2.077523, 1.673217, 7.85842], [0.696214, 3.994312, 7.137802], [2.078327, 6.242674, 6.457528], [0.696214, 0.310816, 5.879727], [3.452063, 4.908748, 16.171709], [4.84138, 0.777305, 17.336812], [3.466668, 3.029947, 17.918702], [4.84138, 5.402182, 18.460698], [3.465279, -0.62652, 19.176743], [4.84138, 1.689314, 19.908102], [3.415169, 4.020928, 20.4679], [4.84138, 6.328025, 21.111229], [3.460962, 1.158573, 0.391855], [4.84138, 3.478659, 1.014278], [3.464889, 5.801777, 1.591011], [4.84138, 8.095134, 2.333562], [3.462183, 2.045488, 3.03445], [4.84138, 4.439189, 3.56363], [3.457455, 6.686874, 4.164112], [4.84138, 2.575507, 5.320237], [4.84138, 7.162029, 15.605677], [3.459675, 1.235683, 15.040854], [4.84138, 3.478837, 14.349592], [3.45974, 5.801087, 13.628711], [4.84138, -0.165668, 13.02922], [3.458981, 2.131283, 12.39942], [4.84138, 4.420671, 11.710661], [3.45916, 6.727259, 11.04906], [4.84138, 0.746679, 10.442065], [3.459587, 3.051664, 9.778963], [4.84138, 5.34288, 9.091954], [3.459752, 7.641127, 8.461926], [4.84138, 1.672224, 7.862054], [3.459104, 3.993436, 7.139338], [4.84138, 6.242753, 6.455931], [3.459732, 0.315137, 5.881807], [6.230697, 4.908748, 16.171709], [7.601562, 0.786756, 17.340306], [6.216093, 3.029947, 17.918702], [7.616326, 5.411183, 18.493262], [6.217481, -0.62652, 19.176743], [7.623038, 1.708243, 19.912943], [6.267591, 4.020928, 20.4679], [7.624184, 6.299289, 21.098738], [6.221799, 1.158573, 0.391855], [7.620838, 3.484043, 0.984416], [6.217872, 5.801777, 1.591011], [7.606516, 8.087216, 2.323357], [6.220578, 2.045488, 3.03445], [7.599939, 4.436423, 3.55032], [6.225305, 6.686874, 4.164112], [7.608439, 2.572106, 5.31217], [7.603205, 7.17134, 15.603732], [6.223085, 1.235683, 15.040854], [7.606486, 3.480537, 14.353458], [6.22302, 5.801087, 13.628711], [7.603852, -0.164269, 13.026309], [6.22378, 2.131283, 12.39942], [7.604856, 4.421873, 11.710446], [6.2236, 6.727259, 11.04906], [7.604915, 0.748168, 10.440599], [6.223173, 3.051664, 9.778963], [7.604503, 5.34213, 9.090364], [6.223009, 7.641127, 8.461926], [7.605238, 1.673217, 7.85842], [6.223657, 3.993436, 7.139338], [7.604433, 6.242674, 6.457528], [6.223029, 0.315137, 5.881807]]}}, {"cell": "Σ9(221) tilt boundary with one Ta", "site": "in place of one Pd, 0.0 Å from site 9, with like sites only 2.75 Å apart, 12 neighbours at 2.70–2.79 Å and the next at 3.85", "energy_from_the_grain_eV": -0.016, "k_mesh": [4, 4, 2], "energy_eV": -673584.9451845344, "stress_GPa": [[1.1556, -0.0, 0.0], [-0.0, -0.0531, 0.1413], [0.0, 0.1413, -0.5758]], "total_site_moment_bohr_magnetons": 0.0, "start_made_by": "relaxation in the learned potential PET-OMat", "start_angstrom": {"symbols": ["Pd", "Pd", "Pd", "Pd", "Pd", "Pd", "Pd", "Pd", "Pd", "Pd", "Pd", "Pd", "Pd", "Pd", "Pd", "Pd", "Pd", "Pd", "Pd", "Pd", "Pd", "Pd", "Pd", "Pd", "Pd", "Pd", "Pd", "Pd", "Pd", "Pd", "Pd", "Pd", "Pd", "Pd", "Pd", "Pd", "Pd", "Pd", "Pd", "Pd", "Pd", "Pd", "Pd", "Pd", "Pd", "Pd", "Pd", "Pd", "Pd", "Pd", "Pd", "Pd", "Pd", "Pd", "Pd", "Pd", "Pd", "Pd", "Pd", "Pd", "Pd", "Pd", "Pd", "Pd", "Pd", "Pd", "Pd", "Pd", "Pd", "Pd", "Pd", "Ta", "Pd", "Pd", "Pd", "Pd", "Pd", "Pd", "Pd", "Pd", "Pd", "Pd", "Pd", "Pd", "Pd", "Pd", "Pd", "Pd", "Pd", "Pd", "Pd", "Pd", "Pd", "Pd", "Pd", "Pd"], "cell": [[8.290332, 0.0, 0.0], [0.0, 8.290332, 0.0], [0.0, -0.829033, 21.45435]], "positions": [[0.698583, 4.899028, 16.165463], [2.086144, 0.854508, 17.320469], [0.698602, 3.064142, 17.946525], [2.076133, 5.451133, 18.453186], [0.680998, -0.61406, 19.18629], [2.079647, 1.686869, 19.912488], [0.679489, 4.082466, 20.479049], [2.047078, 6.352724, 21.106839], [0.678935, 1.121132, 0.375059], [2.07934, 3.476869, 1.004192], [0.677776, 5.816002, 1.569166], [2.075787, 8.101208, 2.346808], [0.697941, 2.055892, 3.013836], [2.089465, 4.428291, 3.559022], [0.695296, 6.650546, 4.163605], [2.073628, 2.556774, 5.313018], [2.077627, 7.16791, 15.643879], [0.695317, 1.227259, 15.027881], [2.078303, 3.467984, 14.339062], [0.696306, 5.798089, 13.641408], [2.075492, -0.178123, 13.035378], [0.695762, 2.118355, 12.38864], [2.077942, 4.416682, 11.708562], [0.695742, 6.724013, 11.061984], [2.077415, 0.732254, 10.428834], [0.695998, 3.04236, 9.78062], [2.077812, 5.336709, 9.098501], [0.696034, 7.631514, 8.45615], [2.077037, 1.663703, 7.853428], [0.69544, 3.9838, 7.139333], [2.078467, 6.229233, 6.463477], [0.696766, 0.294243, 5.867718], [3.459658, 4.891496, 16.162794], [4.833172, 0.854508, 17.320469], [3.459658, 3.074423, 17.961796], [4.843183, 5.451133, 18.453186], [3.459658, -0.607775, 19.141172], [4.839669, 1.686869, 19.912488], [3.459658, 4.051132, 20.486967], [4.872239, 6.352724, 21.106839], [3.459658, 1.146185, 0.39493], [4.839976, 3.476869, 1.004192], [3.459658, 5.824853, 1.593422], [4.84353, 8.101208, 2.346808], [3.459658, 2.058906, 3.024624], [4.829851, 4.428291, 3.559022], [3.459658, 6.665912, 4.169859], [4.845688, 2.556774, 5.313018], [4.841689, 7.16791, 15.643879], [3.459658, 1.218171, 15.005537], [4.841014, 3.467984, 14.339062], [3.459658, 5.798992, 13.640828], [4.843824, -0.178123, 13.035378], [3.459658, 2.117301, 12.382382], [4.841374, 4.416682, 11.708562], [3.459658, 6.723948, 11.06107], [4.841901, 0.732254, 10.428834], [3.459658, 3.042679, 9.779214], [4.841504, 5.336709, 9.098501], [3.459658, 7.631822, 8.45803], [4.842279, 1.663703, 7.853428], [3.459658, 3.982844, 7.137864], [4.840849, 6.229233, 6.463477], [3.459658, 0.300198, 5.875265], [6.220733, 4.899028, 16.165463], [7.604824, 0.832019, 17.335628], [6.220714, 3.064142, 17.946525], [7.604824, 5.433834, 18.484698], [6.238318, -0.61406, 19.18629], [7.604824, 1.706306, 19.908043], [6.239828, 4.082466, 20.479049], [7.604824, 6.343921, 21.105284], [6.240381, 1.121132, 0.375059], [7.604824, 3.461354, 1.000315], [6.241541, 5.816002, 1.569166], [7.604824, 8.078878, 2.301782], [6.221375, 2.055892, 3.013836], [7.604824, 4.417067, 3.549014], [6.224021, 6.650546, 4.163605], [7.604824, 2.553832, 5.313847], [7.604824, 7.165596, 15.64167], [6.223999, 1.227259, 15.027881], [7.604824, 3.472485, 14.346144], [6.22301, 5.798089, 13.641408], [7.604824, -0.175409, 13.039553], [6.223554, 2.118355, 12.38864], [7.604824, 4.415972, 11.710346], [6.223575, 6.724013, 11.061984], [7.604824, 0.732516, 10.430406], [6.223318, 3.04236, 9.78062], [7.604824, 5.336985, 9.099054], [6.223283, 7.631514, 8.45615], [7.604824, 1.662484, 7.852909], [6.223876, 3.9838, 7.139333], [7.604824, 6.22954, 6.460881], [6.22255, 0.294243, 5.867718]]}, "relaxed_by_dft_angstrom": {"symbols": ["Pd", "Pd", "Pd", "Pd", "Pd", "Pd", "Pd", "Pd", "Pd", "Pd", "Pd", "Pd", "Pd", "Pd", "Pd", "Pd", "Pd", "Pd", "Pd", "Pd", "Pd", "Pd", "Pd", "Pd", "Pd", "Pd", "Pd", "Pd", "Pd", "Pd", "Pd", "Pd", "Pd", "Pd", "Pd", "Pd", "Pd", "Pd", "Pd", "Pd", "Pd", "Pd", "Pd", "Pd", "Pd", "Pd", "Pd", "Pd", "Pd", "Pd", "Pd", "Pd", "Pd", "Pd", "Pd", "Pd", "Pd", "Pd", "Pd", "Pd", "Pd", "Pd", "Pd", "Pd", "Pd", "Pd", "Pd", "Pd", "Pd", "Pd", "Pd", "Ta", "Pd", "Pd", "Pd", "Pd", "Pd", "Pd", "Pd", "Pd", "Pd", "Pd", "Pd", "Pd", "Pd", "Pd", "Pd", "Pd", "Pd", "Pd", "Pd", "Pd", "Pd", "Pd", "Pd", "Pd"], "cell": [[8.290332, 0.0, 0.0], [0.0, 8.290332, 0.0], [0.0, -0.829033, 21.45435]], "positions": [[0.694261, 4.907246, 16.166672], [2.084349, 0.824521, 17.330318], [0.701564, 3.055219, 17.93618], [2.08142, 5.435682, 18.450426], [0.678457, -0.628857, 19.187248], [2.077746, 1.688845, 19.911034], [0.678704, 4.075586, 20.47951], [2.047902, 6.346992, 21.113167], [0.678656, 1.12365, 0.365614], [2.078372, 3.483421, 1.008757], [0.674146, 5.815872, 1.56744], [2.080957, 8.111827, 2.33675], [0.698742, 2.065832, 3.011995], [2.089942, 4.44101, 3.568789], [0.696529, 6.676955, 4.152637], [2.073757, 2.555705, 5.314757], [2.0783, 7.165728, 15.628932], [0.696291, 1.22709, 15.037084], [2.077615, 3.471721, 14.345164], [0.69564, 5.799524, 13.63407], [2.076313, -0.175831, 13.030337], [0.696236, 2.122872, 12.39676], [2.077911, 4.416185, 11.711334], [0.69544, 6.719313, 11.050728], [2.07748, 0.736083, 10.43962], [0.696029, 3.042716, 9.779588], [2.077673, 5.332679, 9.091184], [0.69576, 7.628474, 8.459527], [2.07669, 1.662873, 7.86161], [0.695518, 3.981214, 7.137987], [2.077749, 6.228079, 6.452062], [0.695568, 0.297774, 5.882552], [3.459658, 4.893747, 16.163637], [4.834967, 0.824521, 17.330318], [3.459658, 3.057206, 17.948814], [4.837896, 5.435682, 18.450426], [3.459658, -0.617028, 19.157116], [4.84157, 1.688845, 19.911034], [3.459658, 4.045532, 20.484585], [4.871414, 6.346992, 21.113167], [3.459658, 1.154867, 0.386512], [4.840944, 3.483421, 1.008757], [3.459658, 5.825023, 1.594942], [4.83836, 8.111827, 2.33675], [3.459658, 2.070743, 3.027698], [4.829374, 4.44101, 3.568789], [3.459658, 6.692513, 4.164679], [4.84556, 2.555705, 5.314757], [4.841016, 7.165728, 15.628932], [3.459658, 1.220096, 15.016861], [4.841701, 3.471721, 14.345164], [3.459658, 5.80011, 13.634273], [4.843003, -0.175831, 13.030337], [3.459658, 2.12227, 12.392603], [4.841405, 4.416185, 11.711334], [3.459658, 6.718633, 11.051002], [4.841836, 0.736083, 10.43962], [3.459658, 3.043054, 9.779037], [4.841643, 5.332679, 9.091184], [3.459658, 7.62971, 8.463366], [4.842626, 1.662873, 7.86161], [3.459658, 3.981844, 7.137705], [4.841567, 6.228079, 6.452062], [3.459658, 0.304998, 5.892299], [6.225055, 4.907246, 16.166672], [7.604824, 0.81385, 17.342674], [6.217752, 3.055219, 17.93618], [7.604824, 5.417371, 18.493785], [6.240859, -0.628857, 19.187248], [7.604824, 1.71085, 19.903087], [6.240612, 4.075586, 20.47951], [7.604824, 6.342564, 21.112235], [6.24066, 1.12365, 0.365614], [7.604824, 3.45434, 1.003798], [6.24517, 5.815872, 1.56744], [7.604824, 8.088226, 2.296638], [6.220574, 2.065832, 3.011995], [7.604824, 4.430524, 3.555742], [6.222787, 6.676955, 4.152637], [7.604824, 2.552796, 5.310923], [7.604824, 7.168521, 15.627463], [6.223026, 1.22709, 15.037084], [7.604824, 3.472367, 14.348953], [6.223676, 5.799524, 13.63407], [7.604824, -0.173514, 13.033911], [6.22308, 2.122872, 12.39676], [7.604824, 4.415211, 11.713176], [6.223876, 6.719313, 11.050728], [7.604824, 0.736703, 10.440189], [6.223288, 3.042716, 9.779588], [7.604824, 5.332284, 9.090243], [6.223556, 7.628474, 8.459527], [7.604824, 1.662226, 7.860236], [6.223798, 3.981214, 7.137987], [7.604824, 6.227848, 6.44722], [6.223748, 0.297774, 5.882552]]}}, {"cell": "Σ9(221) tilt boundary with one Ta", "site": "in place of one Pd, 0.0 Å from site 10, with like sites only 2.76 Å apart, 12 neighbours at 2.68–2.77 Å and the next at 3.87", "energy_from_the_grain_eV": 0.108, "k_mesh": [4, 4, 2], "energy_eV": -673584.8207323068, "stress_GPa": [[1.1334, -0.0, 0.0], [-0.0, 0.0331, 0.0742], [0.0, 0.0742, -0.6541]], "total_site_moment_bohr_magnetons": 0.0, "start_made_by": "relaxation in the learned potential PET-OMat", "start_angstrom": {"symbols": ["Pd", "Pd", "Pd", "Pd", "Pd", "Pd", "Pd", "Pd", "Pd", "Pd", "Pd", "Pd", "Pd", "Pd", "Pd", "Pd", "Pd", "Pd", "Pd", "Pd", "Pd", "Pd", "Pd", "Pd", "Pd", "Pd", "Pd", "Pd", "Pd", "Pd", "Pd", "Pd", "Pd", "Pd", "Pd", "Pd", "Pd", "Pd", "Pd", "Pd", "Pd", "Pd", "Pd", "Pd", "Pd", "Pd", "Pd", "Pd", "Pd", "Pd", "Pd", "Pd", "Pd", "Pd", "Pd", "Pd", "Pd", "Pd", "Pd", "Pd", "Pd", "Pd", "Pd", "Pd", "Pd", "Pd", "Pd", "Pd", "Pd", "Pd", "Pd", "Pd", "Pd", "Pd", "Pd", "Pd", "Pd", "Pd", "Pd", "Pd", "Pd", "Pd", "Pd", "Pd", "Pd", "Pd", "Pd", "Pd", "Pd", "Pd", "Pd", "Pd", "Ta", "Pd", "Pd", "Pd"], "cell": [[8.290332, 0.0, 0.0], [0.0, 8.290332, 0.0], [0.0, -0.829033, 21.45435]], "positions": [[0.69642, 4.880709, 16.162482], [2.077089, 0.825843, 17.333695], [0.6962, 3.060814, 17.952713], [2.077276, 5.449945, 18.448548], [0.696156, -0.6002, 19.154289], [2.078069, 1.69097, 19.913506], [0.695882, 4.042758, 20.477416], [2.077961, 6.350296, 21.097878], [0.696364, 1.145371, 0.393807], [2.078262, 3.459558, 1.006585], [0.6961, 5.804013, 1.576651], [2.07694, 8.094727, 2.342858], [0.700637, 2.050946, 3.027996], [2.080656, 4.435994, 3.542233], [0.690943, 6.653339, 4.159334], [2.0801, 2.592337, 5.315287], [2.076901, 7.162488, 15.646355], [0.694665, 1.226572, 15.030194], [2.077926, 3.470682, 14.339316], [0.695216, 5.800642, 13.643265], [2.077633, -0.174171, 13.047288], [0.695434, 2.11691, 12.378602], [2.079005, 4.416209, 11.712574], [0.69732, 6.731668, 11.064289], [2.079352, 0.726272, 10.435673], [0.673416, 3.02141, 9.747609], [2.078732, 5.334841, 9.108124], [0.680147, 7.666389, 8.43709], [2.041418, 1.664221, 7.8537], [0.677919, 3.955433, 7.164008], [2.081784, 6.24383, 6.467373], [0.705521, 0.329064, 5.873229], [3.459658, 4.885575, 16.169493], [4.842227, 0.825843, 17.333695], [3.459658, 3.059713, 17.953687], [4.84204, 5.449945, 18.448548], [3.459658, -0.600787, 19.155887], [4.841247, 1.69097, 19.913506], [3.459658, 4.04321, 20.479682], [4.841355, 6.350296, 21.097878], [3.459658, 1.145592, 0.395382], [4.841054, 3.459558, 1.006585], [3.459658, 5.807518, 1.581964], [4.842376, 8.094727, 2.342858], [3.459658, 2.051711, 3.029743], [4.83866, 4.435994, 3.542233], [3.459658, 6.671517, 4.167803], [4.839217, 2.592337, 5.315287], [4.842415, 7.162488, 15.646355], [3.459658, 1.228964, 15.036034], [4.84139, 3.470682, 14.339316], [3.459658, 5.805303, 13.656699], [4.841683, -0.174171, 13.047288], [3.459658, 2.115278, 12.396769], [4.840311, 4.416209, 11.712574], [3.459658, 6.720114, 11.073947], [4.839965, 0.726272, 10.435673], [3.459658, 3.021936, 9.788995], [4.840585, 5.334841, 9.108124], [3.459658, 7.640642, 8.459818], [4.877899, 1.664221, 7.8537], [3.459658, 3.985846, 7.158555], [4.837532, 6.24383, 6.467373], [3.459658, 0.331232, 5.868612], [6.222896, 4.880709, 16.162482], [7.604824, 0.827737, 17.331809], [6.223116, 3.060814, 17.952713], [7.604824, 5.452096, 18.443423], [6.22316, -0.6002, 19.154289], [7.604824, 1.690748, 19.912833], [6.223434, 4.042758, 20.477416], [7.604824, 6.350158, 21.095395], [6.222952, 1.145371, 0.393807], [7.604824, 3.458589, 1.007253], [6.223216, 5.804013, 1.576651], [7.604824, 8.096175, 2.338694], [6.218679, 2.050946, 3.027996], [7.604824, 4.428165, 3.545848], [6.228374, 6.653339, 4.159334], [7.604824, 2.547931, 5.308646], [7.604824, 7.156751, 15.654279], [6.224651, 1.226572, 15.030194], [7.604824, 3.469889, 14.326967], [6.224101, 5.800642, 13.643265], [7.604824, -0.173862, 13.043565], [6.223882, 2.11691, 12.378602], [7.604824, 4.421893, 11.696736], [6.221996, 6.731668, 11.064289], [7.604824, 0.740424, 10.386499], [6.2459, 3.02141, 9.747609], [7.604824, 5.354403, 9.099203], [6.239169, 7.666389, 8.43709], [7.604824, 1.641056, 7.826655], [6.241397, 3.955433, 7.164008], [7.604824, 6.2322, 6.456227], [6.213795, 0.329064, 5.873229]]}, "relaxed_by_dft_angstrom": {"symbols": ["Pd", "Pd", "Pd", "Pd", "Pd", "Pd", "Pd", "Pd", "Pd", "Pd", "Pd", "Pd", "Pd", "Pd", "Pd", "Pd", "Pd", "Pd", "Pd", "Pd", "Pd", "Pd", "Pd", "Pd", "Pd", "Pd", "Pd", "Pd", "Pd", "Pd", "Pd", "Pd", "Pd", "Pd", "Pd", "Pd", "Pd", "Pd", "Pd", "Pd", "Pd", "Pd", "Pd", "Pd", "Pd", "Pd", "Pd", "Pd", "Pd", "Pd", "Pd", "Pd", "Pd", "Pd", "Pd", "Pd", "Pd", "Pd", "Pd", "Pd", "Pd", "Pd", "Pd", "Pd", "Pd", "Pd", "Pd", "Pd", "Pd", "Pd", "Pd", "Pd", "Pd", "Pd", "Pd", "Pd", "Pd", "Pd", "Pd", "Pd", "Pd", "Pd", "Pd", "Pd", "Pd", "Pd", "Pd", "Pd", "Pd", "Pd", "Pd", "Pd", "Ta", "Pd", "Pd", "Pd"], "cell": [[8.290332, 0.0, 0.0], [0.0, 8.290332, 0.0], [0.0, -0.829033, 21.45435]], "positions": [[0.694267, 4.885631, 16.161673], [2.076893, 0.807483, 17.339504], [0.695982, 3.049891, 17.944348], [2.077274, 5.435862, 18.446085], [0.696117, -0.611602, 19.157572], [2.077179, 1.688873, 19.912983], [0.695423, 4.0387, 20.474686], [2.078199, 6.346893, 21.101536], [0.696833, 1.147994, 0.389606], [2.077598, 3.463247, 1.00794], [0.694667, 5.805844, 1.575505], [2.077606, 8.105914, 2.338443], [0.701592, 2.062361, 3.028786], [2.078019, 4.450837, 3.546699], [0.693962, 6.675631, 4.151214], [2.084233, 2.587974, 5.307284], [2.077611, 7.159397, 15.639004], [0.694732, 1.22447, 15.035004], [2.076754, 3.471623, 14.341789], [0.694864, 5.803064, 13.63419], [2.077084, -0.172543, 13.047534], [0.69373, 2.121337, 12.380403], [2.081245, 4.416066, 11.717102], [0.696905, 6.729925, 11.051079], [2.083156, 0.728942, 10.449777], [0.674494, 3.025509, 9.745396], [2.077385, 5.330949, 9.103302], [0.677854, 7.667595, 8.447979], [2.040394, 1.666153, 7.861539], [0.677879, 3.95223, 7.155613], [2.080893, 6.24509, 6.464698], [0.708785, 0.321575, 5.891912], [3.459658, 4.886346, 16.168841], [4.842423, 0.807483, 17.339504], [3.459658, 3.047471, 17.946775], [4.842042, 5.435862, 18.446085], [3.459658, -0.61292, 19.15833], [4.842137, 1.688873, 19.912983], [3.459658, 4.039798, 20.474735], [4.841118, 6.346893, 21.101536], [3.459658, 1.148282, 0.387727], [4.841718, 3.463247, 1.00794], [3.459658, 5.809031, 1.581331], [4.841711, 8.105914, 2.338443], [3.459658, 2.069707, 3.024422], [4.841297, 4.450837, 3.546699], [3.459658, 6.693711, 4.165055], [4.835083, 2.587974, 5.307284], [4.841705, 7.159397, 15.639004], [3.459658, 1.230848, 15.046977], [4.842562, 3.471623, 14.341789], [3.459658, 5.805904, 13.652953], [4.842233, -0.172543, 13.047534], [3.459658, 2.117375, 12.404211], [4.838071, 4.416066, 11.717102], [3.459658, 6.716764, 11.069028], [4.83616, 0.728942, 10.449777], [3.459658, 3.02195, 9.786308], [4.841931, 5.330949, 9.103302], [3.459658, 7.639158, 8.471097], [4.878922, 1.666153, 7.861539], [3.459658, 3.983039, 7.160533], [4.838424, 6.24509, 6.464698], [3.459658, 0.331045, 5.892325], [6.225049, 4.885631, 16.161673], [7.604824, 0.808461, 17.337228], [6.223334, 3.049891, 17.944348], [7.604824, 5.43736, 18.444577], [6.223199, -0.611602, 19.157572], [7.604824, 1.688467, 19.914078], [6.223893, 4.0387, 20.474686], [7.604824, 6.347847, 21.099246], [6.222483, 1.147994, 0.389606], [7.604824, 3.46121, 1.012808], [6.22465, 5.805844, 1.575505], [7.604824, 8.106422, 2.335901], [6.217724, 2.062361, 3.028786], [7.604824, 4.438097, 3.560162], [6.225354, 6.675631, 4.151214], [7.604824, 2.536561, 5.311342], [7.604824, 7.156722, 15.637226], [6.224584, 1.22447, 15.035004], [7.604824, 3.471914, 14.325928], [6.224452, 5.803064, 13.63419], [7.604824, -0.171708, 13.035288], [6.225586, 2.121337, 12.380403], [7.604824, 4.421938, 11.692152], [6.222411, 6.729925, 11.051079], [7.604824, 0.751512, 10.390509], [6.244822, 3.025509, 9.745396], [7.604824, 5.35691, 9.087819], [6.241463, 7.667595, 8.447979], [7.604824, 1.642227, 7.833684], [6.241438, 3.95223, 7.155613], [7.604824, 6.220197, 6.446071], [6.210531, 0.321575, 5.891912]]}}, {"cell": "clean Σ5(100) twist boundary", "k_mesh": [4, 4, 2], "energy_eV": -698565.9906423743, "stress_GPa": [[2.1605, 0.0, -0.0], [0.0, 2.1605, -0.0], [-0.0, -0.0, -0.3227]], "total_site_moment_bohr_magnetons": 0.0, "start_made_by": "relaxation in the learned potential PET-OMat", "start_angstrom": {"symbols": ["Pd", "Pd", "Pd", "Pd", "Pd", "Pd", "Pd", "Pd", "Pd", "Pd", "Pd", "Pd", "Pd", "Pd", "Pd", "Pd", "Pd", "Pd", "Pd", "Pd", "Pd", "Pd", "Pd", "Pd", "Pd", "Pd", "Pd", "Pd", "Pd", "Pd", "Pd", "Pd", "Pd", "Pd", "Pd", "Pd", "Pd", "Pd", "Pd", "Pd", "Pd", "Pd", "Pd", "Pd", "Pd", "Pd", "Pd", "Pd", "Pd", "Pd", "Pd", "Pd", "Pd", "Pd", "Pd", "Pd", "Pd", "Pd", "Pd", "Pd", "Pd", "Pd", "Pd", "Pd", "Pd", "Pd", "Pd", "Pd", "Pd", "Pd", "Pd", "Pd", "Pd", "Pd", "Pd", "Pd", "Pd", "Pd", "Pd", "Pd", "Pd", "Pd", "Pd", "Pd", "Pd", "Pd", "Pd", "Pd", "Pd", "Pd", "Pd", "Pd", "Pd", "Pd", "Pd", "Pd", "Pd", "Pd", "Pd", "Pd"], "cell": [[8.290332, -2.763444, 0.0], [2.763444, 8.290332, 0.0], [0.0, 0.0, 20.149965]], "positions": [[8.56476, 2.975949, 16.29639], [3.108449, 2.921573, 16.29639], [2.983496, 5.668816, 16.29639], [0.290629, 0.087552, 16.29639], [8.57286, 0.150028, 16.052648], [9.954582, 4.295194, 18.255777], [4.441888, 4.322598, 18.193083], [7.218542, 1.517556, 18.193083], [1.636847, 1.545944, 18.193083], [1.650056, 4.267791, 18.193083], [0.291042, 0.158407, 0.010565], [8.57286, 0.150028, 0.010565], [8.564347, 2.905094, 0.010565], [3.037594, 2.921986, 0.010565], [3.054351, 5.668403, 0.010565], [1.636847, 1.545944, 1.978013], [1.650056, 4.267791, 1.978013], [9.954582, 4.295194, 1.915319], [4.441888, 4.322598, 1.978013], [7.218542, 1.517556, 1.978013], [3.108449, 2.921573, 3.874706], [2.983496, 5.668816, 3.874706], [5.817517, 2.850996, 3.874706], [8.57286, 0.150028, 4.118448], [8.56476, 2.975949, 3.874706], [8.25255, 2.039318, 13.949689], [2.171818, 3.233783, 13.949689], [9.954582, 4.295194, 14.193431], [6.683571, -0.170282, 13.949689], [0.602839, 1.024183, 13.949689], [1.945682, 5.154667, 12.052995], [4.146263, 3.435722, 12.052995], [6.331666, 1.813182, 12.052995], [8.57286, 0.150028, 11.990302], [8.050611, 4.013763, 12.052995], [6.626639, -0.1281, 10.085548], [0.560657, 0.967251, 10.085548], [8.294732, 2.09625, 10.085548], [2.22875, 3.191601, 10.085548], [9.954582, 4.295194, 10.085548], [8.57286, 0.150028, 8.180794], [2.523723, 1.250319, 8.118101], [1.945682, 5.154667, 8.118101], [4.146263, 3.435722, 8.118101], [6.331666, 1.813182, 8.118101], [2.171818, 3.233783, 6.221407], [9.954582, 4.295194, 5.977665], [6.683571, -0.170282, 6.221407], [0.602839, 1.024183, 6.221407], [8.25255, 2.039318, 6.221407], [3.037872, 0.212505, 16.29639], [8.635337, 5.685017, 16.29639], [5.74694, 0.141928, 16.29639], [5.817517, 2.850996, 16.29639], [5.809416, 5.676916, 16.052648], [4.427694, 1.53175, 18.255777], [7.205332, -1.20429, 18.193083], [4.455098, 7.044445, 18.193083], [7.163735, 4.309388, 18.193083], [4.4135, -1.259097, 18.193083], [5.81793, 2.921851, 0.010565], [5.809416, 5.676916, 0.010565], [3.037459, 0.14165, 0.010565], [8.564482, 5.68543, 0.010565], [5.817795, 0.141515, 0.010565], [7.163735, 4.309388, 1.978013], [4.4135, -1.259097, 1.978013], [4.427694, 1.53175, 1.915319], [7.205332, -1.20429, 1.978013], [4.455098, 7.044445, 1.978013], [8.635337, 5.685017, 3.874706], [5.74694, 0.141928, 3.874706], [0.290629, 0.087552, 3.874706], [5.809416, 5.676916, 4.118448], [3.037872, 0.212505, 3.874706], [2.725662, -0.724126, 13.949689], [7.698706, 5.997227, 13.949689], [4.427694, 1.53175, 14.193431], [3.920127, 5.356606, 13.949689], [6.129727, 3.787627, 13.949689], [4.709126, -0.372221, 12.052995], [6.909707, -2.091166, 12.052995], [3.568222, 7.34007, 12.052995], [5.809416, 5.676916, 11.990302], [2.523723, 1.250319, 12.052995], [3.863195, 5.398788, 10.085548], [6.087545, 3.730695, 10.085548], [2.767844, -0.667194, 10.085548], [7.755638, 5.955045, 10.085548], [4.427694, 1.53175, 10.085548], [5.809416, 5.676916, 8.180794], [8.050611, 4.013763, 8.118101], [4.709126, -0.372221, 8.118101], [6.909707, -2.091166, 8.118101], [3.568222, 7.34007, 8.118101], [7.698706, 5.997227, 6.221407], [4.427694, 1.53175, 5.977665], [3.920127, 5.356606, 6.221407], [6.129727, 3.787627, 6.221407], [2.725662, -0.724126, 6.221407]]}, "relaxed_by_dft_angstrom": {"symbols": ["Pd", "Pd", "Pd", "Pd", "Pd", "Pd", "Pd", "Pd", "Pd", "Pd", "Pd", "Pd", "Pd", "Pd", "Pd", "Pd", "Pd", "Pd", "Pd", "Pd", "Pd", "Pd", "Pd", "Pd", "Pd", "Pd", "Pd", "Pd", "Pd", "Pd", "Pd", "Pd", "Pd", "Pd", "Pd", "Pd", "Pd", "Pd", "Pd", "Pd", "Pd", "Pd", "Pd", "Pd", "Pd", "Pd", "Pd", "Pd", "Pd", "Pd", "Pd", "Pd", "Pd", "Pd", "Pd", "Pd", "Pd", "Pd", "Pd", "Pd", "Pd", "Pd", "Pd", "Pd", "Pd", "Pd", "Pd", "Pd", "Pd", "Pd", "Pd", "Pd", "Pd", "Pd", "Pd", "Pd", "Pd", "Pd", "Pd", "Pd", "Pd", "Pd", "Pd", "Pd", "Pd", "Pd", "Pd", "Pd", "Pd", "Pd", "Pd", "Pd", "Pd", "Pd", "Pd", "Pd", "Pd", "Pd", "Pd", "Pd"], "cell": [[8.290332, -2.763444, 0.0], [2.763444, 8.290332, 0.0], [0.0, 0.0, 20.149965]], "positions": [[8.561936, 2.984952, 16.293233], [3.117452, 2.924397, 16.293233], [2.974493, 5.665992, 16.293233], [0.293453, 0.078549, 16.293233], [8.57286, 0.150028, 16.050389], [9.954582, 4.295194, 18.257148], [4.439693, 4.324836, 18.194437], [7.22078, 1.519752, 18.194437], [1.634609, 1.543749, 18.194437], [1.652252, 4.265553, 18.194437], [0.287101, 0.160391, 0.010565], [8.57286, 0.150028, 0.010565], [8.568288, 2.90311, 0.010565], [3.03561, 2.918045, 0.010565], [3.056334, 5.672344, 0.010565], [1.634609, 1.543749, 1.976659], [1.652252, 4.265553, 1.976659], [9.954582, 4.295194, 1.913948], [4.439693, 4.324836, 1.976659], [7.22078, 1.519752, 1.976659], [3.117452, 2.924397, 3.877863], [2.974493, 5.665992, 3.877863], [5.820341, 2.841993, 3.877863], [8.57286, 0.150028, 4.120707], [8.561936, 2.984952, 3.877863], [8.244889, 2.03381, 13.952845], [2.16631, 3.241444, 13.952845], [9.954582, 4.295194, 14.19569], [6.689079, -0.177943, 13.952845], [0.6105, 1.029691, 13.952845], [1.948781, 5.15514, 12.051642], [4.143164, 3.435249, 12.051642], [6.331193, 1.816281, 12.051642], [8.57286, 0.150028, 11.988931], [8.051084, 4.010664, 12.051642], [6.627417, -0.123757, 10.085548], [0.556313, 0.968029, 10.085548], [8.299075, 2.095472, 10.085548], [2.227972, 3.187257, 10.085548], [9.954582, 4.295194, 10.085548], [8.57286, 0.150028, 8.182165], [2.524196, 1.24722, 8.119454], [1.948781, 5.15514, 8.119454], [4.143164, 3.435249, 8.119454], [6.331193, 1.816281, 8.119454], [2.16631, 3.241444, 6.21825], [9.954582, 4.295194, 5.975406], [6.689079, -0.177943, 6.21825], [0.6105, 1.029691, 6.21825], [8.244889, 2.03381, 6.21825], [3.035048, 0.221508, 16.293233], [8.64434, 5.687841, 16.293233], [5.737937, 0.139104, 16.293233], [5.820341, 2.841993, 16.293233], [5.809416, 5.676916, 16.050389], [4.427694, 1.53175, 18.257148], [7.203137, -1.202052, 18.194437], [4.457336, 7.04664, 18.194437], [7.161497, 4.307193, 18.194437], [4.415696, -1.261335, 18.194437], [5.813989, 2.923835, 0.010565], [5.809416, 5.676916, 0.010565], [3.0414, 0.139666, 0.010565], [8.562498, 5.681489, 0.010565], [5.819778, 0.145456, 0.010565], [7.161497, 4.307193, 1.976659], [4.415696, -1.261335, 1.976659], [4.427694, 1.53175, 1.913948], [7.203137, -1.202052, 1.976659], [4.457336, 7.04664, 1.976659], [8.64434, 5.687841, 3.877863], [5.737937, 0.139104, 3.877863], [0.293453, 0.078549, 3.877863], [5.809416, 5.676916, 4.120707], [3.035048, 0.221508, 3.877863], [2.718001, -0.729634, 13.952845], [7.693198, 6.004888, 13.952845], [4.427694, 1.53175, 14.19569], [3.925635, 5.348945, 13.952845], [6.137388, 3.793135, 13.952845], [4.712225, -0.371748, 12.051642], [6.906608, -2.091639, 12.051642], [3.567749, 7.343169, 12.051642], [5.809416, 5.676916, 11.988931], [2.524196, 1.24722, 12.051642], [3.863973, 5.403131, 10.085548], [6.083201, 3.731473, 10.085548], [2.772187, -0.667972, 10.085548], [7.75486, 5.950701, 10.085548], [4.427694, 1.53175, 10.085548], [5.809416, 5.676916, 8.182165], [8.051084, 4.010664, 8.119454], [4.712225, -0.371748, 8.119454], [6.906608, -2.091639, 8.119454], [3.567749, 7.343169, 8.119454], [7.693198, 6.004888, 6.21825], [4.427694, 1.53175, 5.975406], [3.925635, 5.348945, 6.21825], [6.137388, 3.793135, 6.21825], [2.718001, -0.729634, 6.21825]]}}, {"cell": "Σ5(100) twist boundary with one Ta", "site": "in place of one Pd, 0.0 Å from site 3, with like sites only 2.72 Å apart, 12 neighbours at 2.67–2.82 Å and the next at 3.87", "energy_from_the_grain_eV": -0.052, "k_mesh": [4, 4, 2], "energy_eV": -701527.7770925519, "stress_GPa": [[1.9884, -0.0144, -0.0675], [-0.0144, 1.9912, -0.0678], [-0.0675, -0.0678, -0.4298]], "total_site_moment_bohr_magnetons": 0.0, "start_made_by": "relaxation in the learned potential PET-OMat", "start_angstrom": {"symbols": ["Pd", "Pd", "Pd", "Pd", "Pd", "Pd", "Pd", "Pd", "Pd", "Pd", "Pd", "Pd", "Pd", "Pd", "Pd", "Pd", "Pd", "Pd", "Pd", "Pd", "Pd", "Pd", "Pd", "Pd", "Pd", "Pd", "Pd", "Pd", "Pd", "Pd", "Pd", "Pd", "Pd", "Pd", "Pd", "Pd", "Pd", "Pd", "Pd", "Pd", "Pd", "Pd", "Pd", "Pd", "Pd", "Pd", "Pd", "Pd", "Pd", "Pd", "Pd", "Pd", "Pd", "Pd", "Pd", "Pd", "Pd", "Pd", "Pd", "Pd", "Pd", "Pd", "Pd", "Pd", "Pd", "Pd", "Pd", "Pd", "Pd", "Pd", "Pd", "Pd", "Pd", "Pd", "Pd", "Pd", "Pd", "Pd", "Pd", "Pd", "Ta", "Pd", "Pd", "Pd", "Pd", "Pd", "Pd", "Pd", "Pd", "Pd", "Pd", "Pd", "Pd", "Pd", "Pd", "Pd", "Pd", "Pd", "Pd", "Pd"], "cell": [[8.290332, -2.763444, 0.0], [2.763444, 8.290332, 0.0], [0.0, 0.0, 20.149965]], "positions": [[8.568452, 3.003191, 16.289788], [3.127105, 2.939966, 16.293017], [2.986968, 5.684714, 16.301233], [0.310926, 0.094701, 16.297589], [8.590208, 0.16575, 16.064598], [9.964863, 4.313456, 18.259032], [4.450466, 4.338409, 18.199411], [7.232994, 1.541379, 18.201125], [1.650454, 1.562136, 18.200572], [1.662949, 4.28751, 18.203079], [0.2991, 0.17615, 0.015438], [8.585129, 0.167568, 0.017439], [8.579119, 2.922384, 0.01635], [3.046221, 2.934785, 0.017914], [3.066899, 5.689379, 0.015002], [1.644634, 1.558235, 1.983003], [1.661686, 4.280733, 1.981543], [9.962947, 4.311605, 1.919714], [4.449881, 4.34014, 1.978991], [7.231618, 1.536207, 1.9808], [3.128922, 2.93981, 3.881397], [2.982552, 5.680993, 3.8758], [5.82928, 2.85696, 3.879002], [8.578027, 0.157194, 4.122797], [8.568392, 2.99996, 3.883369], [8.237591, 2.023547, 13.957719], [2.159794, 3.230108, 13.952505], [9.958248, 4.299653, 14.1978], [6.660506, -0.191492, 13.943649], [0.597563, 1.034288, 13.949547], [1.938373, 5.147575, 12.056084], [4.131211, 3.430506, 12.050731], [6.283683, 1.765462, 12.063126], [8.565874, 0.146193, 11.990837], [8.043689, 3.997068, 12.054504], [6.587985, -0.135998, 10.119607], [0.550629, 0.961443, 10.094086], [8.283278, 2.081492, 10.0914], [2.224386, 3.17907, 10.088869], [9.940614, 4.288835, 10.091951], [8.57052, 0.141957, 8.189688], [2.521413, 1.240978, 8.124942], [1.939236, 5.149407, 8.117939], [4.136563, 3.43448, 8.123698], [6.321228, 1.801428, 8.125078], [2.16709, 3.236926, 6.216606], [9.942195, 4.293335, 5.974577], [6.680603, -0.191775, 6.22049], [0.601785, 1.030831, 6.227469], [8.235081, 2.017539, 6.212959], [3.051761, 0.23727, 16.300533], [8.663431, 5.714821, 16.294555], [5.756658, 0.164961, 16.307148], [5.820899, 2.854454, 16.297307], [5.822586, 5.681406, 16.055945], [4.438404, 1.549079, 18.267732], [7.220077, -1.183174, 18.203843], [4.469969, 7.06169, 18.199613], [7.175164, 4.325909, 18.196256], [4.429497, -1.245721, 18.197385], [5.825732, 2.941372, 0.016415], [5.82163, 5.692759, 0.013951], [3.052461, 0.154776, 0.015639], [8.574583, 5.698654, 0.014997], [5.831879, 0.162145, 0.016096], [7.17243, 4.324467, 1.981643], [4.425949, -1.246221, 1.980757], [4.436706, 1.546765, 1.917982], [7.213496, -1.188164, 1.980699], [4.467294, 7.062077, 1.979127], [8.653016, 5.707814, 3.885447], [5.748982, 0.157003, 3.877457], [0.302922, 0.088863, 3.883738], [5.813149, 5.688531, 4.123091], [3.044749, 0.233326, 3.882037], [2.716151, -0.740316, 13.954052], [7.67796, 5.991078, 13.938142], [4.423709, 1.483293, 14.15548], [3.91686, 5.323112, 13.957498], [6.124321, 3.76772, 13.946235], [4.690103, -0.388766, 12.08787], [6.875105, -2.075, 12.051277], [3.562584, 7.330955, 12.057386], [5.819766, 5.684899, 11.996304], [2.550429, 1.212597, 12.064378], [3.857958, 5.400977, 10.089904], [6.073632, 3.721768, 10.091728], [2.787279, -0.673686, 10.114129], [7.738351, 5.969687, 10.115915], [4.419001, 1.498925, 10.109084], [5.799665, 5.67539, 8.186219], [8.039447, 3.996928, 8.125167], [4.701274, -0.380562, 8.119642], [6.889454, -2.095793, 8.130906], [3.552161, 7.341, 8.12468], [7.680402, 5.992496, 6.222586], [4.426501, 1.531259, 5.976382], [3.917191, 5.352075, 6.216116], [6.126448, 3.786981, 6.226625], [2.706352, -0.728373, 6.218218]]}, "relaxed_by_dft_angstrom": {"symbols": ["Pd", "Pd", "Pd", "Pd", "Pd", "Pd", "Pd", "Pd", "Pd", "Pd", "Pd", "Pd", "Pd", "Pd", "Pd", "Pd", "Pd", "Pd", "Pd", "Pd", "Pd", "Pd", "Pd", "Pd", "Pd", "Pd", "Pd", "Pd", "Pd", "Pd", "Pd", "Pd", "Pd", "Pd", "Pd", "Pd", "Pd", "Pd", "Pd", "Pd", "Pd", "Pd", "Pd", "Pd", "Pd", "Pd", "Pd", "Pd", "Pd", "Pd", "Pd", "Pd", "Pd", "Pd", "Pd", "Pd", "Pd", "Pd", "Pd", "Pd", "Pd", "Pd", "Pd", "Pd", "Pd", "Pd", "Pd", "Pd", "Pd", "Pd", "Pd", "Pd", "Pd", "Pd", "Pd", "Pd", "Pd", "Pd", "Pd", "Pd", "Ta", "Pd", "Pd", "Pd", "Pd", "Pd", "Pd", "Pd", "Pd", "Pd", "Pd", "Pd", "Pd", "Pd", "Pd", "Pd", "Pd", "Pd", "Pd", "Pd"], "cell": [[8.290332, -2.763444, 0.0], [2.763444, 8.290332, 0.0], [0.0, 0.0, 20.149965]], "positions": [[8.568534, 3.005968, 16.289498], [3.122821, 2.933246, 16.297232], [2.98637, 5.682394, 16.302722], [0.313951, 0.098391, 16.298043], [8.593034, 0.166373, 16.064064], [9.963457, 4.314708, 18.256148], [4.450754, 4.338211, 18.198464], [7.233563, 1.544373, 18.202594], [1.65275, 1.560337, 18.200456], [1.661475, 4.287389, 18.203533], [0.29924, 0.17539, 0.014754], [8.585918, 0.169278, 0.017873], [8.578882, 2.924766, 0.016102], [3.047006, 2.934449, 0.018757], [3.065894, 5.688429, 0.014525], [1.64426, 1.55774, 1.982289], [1.662112, 4.280617, 1.981187], [9.962807, 4.311574, 1.919365], [4.451685, 4.34007, 1.979554], [7.232041, 1.537387, 1.981093], [3.128872, 2.938278, 3.87951], [2.983271, 5.681333, 3.87572], [5.830519, 2.856907, 3.879839], [8.580369, 0.154716, 4.120033], [8.569603, 2.997885, 3.883438], [8.236947, 2.026167, 13.957384], [2.163097, 3.231829, 13.953352], [9.960298, 4.302215, 14.19687], [6.640746, -0.188822, 13.940041], [0.585506, 1.036011, 13.944029], [1.936674, 5.149001, 12.057759], [4.130895, 3.437102, 12.050322], [6.278018, 1.756128, 12.065953], [8.565626, 0.147246, 11.997487], [8.039662, 3.992395, 12.052225], [6.589212, -0.139856, 10.118443], [0.551924, 0.964192, 10.097957], [8.282651, 2.077472, 10.094294], [2.224199, 3.176852, 10.091569], [9.939701, 4.290537, 10.09236], [8.574489, 0.140411, 8.184715], [2.52404, 1.242232, 8.124084], [1.939143, 5.14928, 8.118935], [4.140139, 3.435696, 8.124863], [6.32301, 1.79619, 8.126124], [2.171929, 3.235629, 6.216122], [9.942304, 4.293003, 5.977113], [6.683494, -0.194531, 6.219658], [0.605757, 1.027942, 6.224274], [8.237996, 2.016972, 6.213644], [3.059789, 0.226324, 16.304656], [8.665088, 5.721094, 16.289272], [5.767212, 0.170968, 16.313399], [5.822213, 2.860607, 16.297788], [5.820995, 5.682811, 16.053446], [4.440121, 1.552065, 18.269329], [7.224103, -1.181771, 18.205339], [4.468228, 7.05988, 18.199014], [7.176123, 4.330388, 18.194738], [4.431024, -1.243489, 18.196274], [5.826162, 2.942258, 0.017448], [5.822091, 5.692996, 0.01258], [3.05191, 0.154137, 0.015355], [8.5748, 5.700603, 0.01388], [5.831408, 0.162381, 0.017233], [7.17285, 4.325754, 1.982074], [4.425045, -1.246224, 1.98202], [4.436218, 1.54564, 1.91908], [7.212845, -1.187538, 1.979346], [4.467186, 7.061321, 1.97882], [8.652429, 5.707923, 3.885614], [5.751099, 0.157415, 3.878084], [0.300403, 0.08926, 3.881742], [5.813569, 5.686323, 4.124809], [3.043926, 0.231951, 3.882977], [2.722039, -0.732786, 13.949979], [7.67493, 5.975464, 13.931215], [4.417484, 1.48887, 14.156799], [3.91447, 5.335369, 13.957248], [6.114456, 3.765009, 13.939108], [4.685168, -0.396208, 12.081361], [6.872219, -2.07544, 12.051513], [3.560305, 7.334351, 12.05878], [5.814454, 5.684223, 11.994069], [2.554185, 1.214754, 12.068639], [3.855268, 5.401232, 10.090653], [6.074247, 3.718119, 10.093895], [2.782389, -0.670416, 10.114011], [7.736598, 5.973583, 10.118686], [4.419561, 1.495972, 10.109437], [5.800277, 5.676554, 8.188041], [8.037607, 3.995286, 8.128028], [4.700395, -0.381866, 8.114934], [6.891566, -2.094466, 8.132339], [3.552463, 7.342, 8.123199], [7.684651, 5.986652, 6.224779], [4.429756, 1.531419, 5.978014], [3.917618, 5.35308, 6.216411], [6.125838, 3.785634, 6.228485], [2.713032, -0.731285, 6.218868]]}}, {"cell": "Σ5(100) twist boundary with one Ta", "site": "in place of one Pd, 0.1 Å from site 1, with like sites only 2.55 Å apart, 10 neighbours at 2.48–2.92 Å and the next at 3.64", "energy_from_the_grain_eV": 0.083, "k_mesh": [4, 4, 2], "energy_eV": -701527.6417311542, "stress_GPa": [[2.0089, -0.0356, 0.2343], [-0.0356, 1.9552, 0.0312], [0.2343, 0.0312, -0.5137]], "total_site_moment_bohr_magnetons": 0.0, "start_made_by": "relaxation in the learned potential PET-OMat", "start_angstrom": {"symbols": ["Pd", "Pd", "Pd", "Pd", "Pd", "Pd", "Pd", "Pd", "Pd", "Pd", "Pd", "Pd", "Pd", "Pd", "Pd", "Pd", "Pd", "Pd", "Pd", "Pd", "Pd", "Pd", "Pd", "Pd", "Pd", "Pd", "Pd", "Pd", "Pd", "Pd", "Pd", "Pd", "Pd", "Pd", "Pd", "Pd", "Pd", "Pd", "Pd", "Pd", "Pd", "Pd", "Pd", "Pd", "Pd", "Pd", "Pd", "Pd", "Pd", "Pd", "Pd", "Ta", "Pd", "Pd", "Pd", "Pd", "Pd", "Pd", "Pd", "Pd", "Pd", "Pd", "Pd", "Pd", "Pd", "Pd", "Pd", "Pd", "Pd", "Pd", "Pd", "Pd", "Pd", "Pd", "Pd", "Pd", "Pd", "Pd", "Pd", "Pd", "Pd", "Pd", "Pd", "Pd", "Pd", "Pd", "Pd", "Pd", "Pd", "Pd", "Pd", "Pd", "Pd", "Pd", "Pd", "Pd", "Pd", "Pd", "Pd", "Pd"], "cell": [[8.290332, -2.763444, 0.0], [2.763444, 8.290332, 0.0], [0.0, 0.0, 20.149965]], "positions": [[8.494719, 3.054454, 16.253713], [3.074075, 2.916832, 16.311166], [2.922741, 5.643669, 16.28451], [0.15493, 0.067723, 16.276939], [8.537884, 0.130559, 16.04376], [9.896937, 4.286082, 18.257026], [4.397698, 4.322179, 18.196131], [7.174879, 1.50347, 18.167544], [1.583448, 1.530675, 18.186689], [1.595437, 4.263647, 18.187514], [0.246288, 0.155719, 0.018317], [8.534185, 0.148898, 0.012838], [8.527076, 2.888565, 0.018875], [2.997444, 2.90874, 0.014775], [3.024834, 5.65852, 0.017404], [1.591563, 1.547493, 1.989307], [1.626096, 4.266144, 1.989999], [9.926623, 4.285524, 1.921106], [4.411324, 4.311757, 1.992604], [7.187129, 1.509077, 1.989901], [3.090454, 2.916316, 3.885006], [2.948923, 5.657192, 3.895324], [5.790948, 2.834674, 3.886206], [8.554314, 0.15348, 4.129478], [8.531501, 2.983951, 3.886613], [8.309134, 2.032663, 13.925045], [2.22005, 3.260835, 13.948471], [9.955658, 4.317712, 14.209478], [6.757816, -0.14093, 13.918802], [0.672326, 1.04578, 13.960667], [1.996733, 5.171835, 12.048593], [4.194824, 3.458038, 12.062438], [6.3731, 1.839525, 12.04795], [8.62771, 0.156451, 11.972538], [8.093284, 4.035755, 12.05792], [6.666811, -0.112796, 10.089255], [0.604212, 0.973864, 10.085449], [8.337914, 2.110404, 10.085339], [2.274463, 3.20052, 10.083243], [9.994554, 4.311764, 10.090026], [8.606017, 0.157209, 8.189068], [2.561938, 1.258445, 8.124444], [1.98337, 5.171091, 8.127842], [4.180231, 3.4511, 8.119124], [6.36463, 1.832519, 8.124666], [2.191757, 3.258546, 6.230722], [9.968909, 4.305871, 5.982471], [6.717263, -0.160039, 6.223351], [0.646037, 1.04045, 6.21531], [8.278652, 2.045018, 6.233922], [2.992332, 0.234327, 16.289484], [8.560629, 5.665609, 16.399693], [5.689866, 0.036256, 16.239787], [5.761864, 2.843492, 16.294499], [5.86971, 5.691379, 16.064422], [4.398078, 1.51393, 18.249378], [7.136993, -1.227603, 18.175571], [4.40307, 7.045307, 18.180428], [7.128642, 4.313463, 18.19351], [4.375483, -1.269163, 18.196739], [5.771872, 2.903293, 0.017857], [5.763601, 5.669102, 0.022254], [2.990127, 0.140926, 0.018444], [8.522068, 5.674152, 0.028673], [5.779036, 0.139958, 0.021819], [7.127725, 4.293598, 1.98061], [4.374959, -1.267243, 1.984313], [4.385271, 1.517281, 1.931489], [7.166346, -1.20435, 1.984097], [4.419757, 7.039761, 1.988411], [8.61292, 5.675914, 3.871886], [5.704943, 0.123593, 3.895956], [0.256275, 0.078367, 3.885249], [5.793107, 5.676568, 4.127178], [2.996498, 0.221177, 3.886431], [2.77609, -0.722087, 13.945637], [7.796686, 6.035838, 14.048023], [4.464256, 1.5397, 14.197211], [3.974132, 5.370281, 13.971889], [6.208841, 3.808636, 13.974958], [4.762793, -0.365189, 12.059149], [6.956879, -2.081726, 12.055257], [3.613341, 7.355589, 12.065211], [5.858948, 5.687175, 12.009658], [2.577682, 1.261043, 12.050914], [3.903038, 5.420605, 10.088131], [6.121052, 3.7525, 10.091245], [2.818893, -0.659674, 10.094115], [7.79553, 5.963455, 10.088574], [4.470214, 1.550519, 10.085903], [5.842958, 5.688348, 8.185626], [8.08309, 4.026799, 8.125372], [4.750735, -0.359716, 8.127026], [6.944069, -2.079467, 8.120683], [3.602813, 7.357308, 8.122845], [7.72266, 6.022111, 6.223764], [4.442954, 1.541147, 5.983275], [3.951778, 5.366075, 6.222867], [6.172176, 3.804945, 6.214034], [2.752825, -0.720613, 6.230763]]}, "relaxed_by_dft_angstrom": {"symbols": ["Pd", "Pd", "Pd", "Pd", "Pd", "Pd", "Pd", "Pd", "Pd", "Pd", "Pd", "Pd", "Pd", "Pd", "Pd", "Pd", "Pd", "Pd", "Pd", "Pd", "Pd", "Pd", "Pd", "Pd", "Pd", "Pd", "Pd", "Pd", "Pd", "Pd", "Pd", "Pd", "Pd", "Pd", "Pd", "Pd", "Pd", "Pd", "Pd", "Pd", "Pd", "Pd", "Pd", "Pd", "Pd", "Pd", "Pd", "Pd", "Pd", "Pd", "Pd", "Ta", "Pd", "Pd", "Pd", "Pd", "Pd", "Pd", "Pd", "Pd", "Pd", "Pd", "Pd", "Pd", "Pd", "Pd", "Pd", "Pd", "Pd", "Pd", "Pd", "Pd", "Pd", "Pd", "Pd", "Pd", "Pd", "Pd", "Pd", "Pd", "Pd", "Pd", "Pd", "Pd", "Pd", "Pd", "Pd", "Pd", "Pd", "Pd", "Pd", "Pd", "Pd", "Pd", "Pd", "Pd", "Pd", "Pd", "Pd", "Pd"], "cell": [[8.290332, -2.763444, 0.0], [2.763444, 8.290332, 0.0], [0.0, 0.0, 20.149965]], "positions": [[8.505625, 3.044188, 16.258744], [3.070312, 2.91849, 16.314407], [2.931368, 5.6439, 16.288461], [0.145463, 0.074605, 16.277438], [8.549617, 0.131644, 16.042551], [9.897464, 4.287539, 18.254979], [4.401527, 4.32044, 18.199502], [7.17688, 1.507601, 18.169901], [1.580667, 1.533233, 18.192039], [1.601072, 4.264368, 18.19426], [0.243441, 0.158133, 0.016991], [8.532098, 0.150397, 0.016397], [8.527818, 2.892106, 0.015684], [2.998293, 2.908374, 0.018372], [3.029902, 5.657563, 0.021392], [1.588484, 1.546402, 1.990207], [1.626412, 4.268, 1.989756], [9.92678, 4.287856, 1.917976], [4.416649, 4.31161, 1.994397], [7.185432, 1.50952, 1.989962], [3.090775, 2.914198, 3.882891], [2.9515, 5.656941, 3.89591], [5.792386, 2.834103, 3.886269], [8.557169, 0.154284, 4.127907], [8.534351, 2.982521, 3.884831], [8.301793, 2.044529, 13.928425], [2.213165, 3.263582, 13.951073], [9.954732, 4.314506, 14.209841], [6.756415, -0.139206, 13.923357], [0.682788, 1.03578, 13.96471], [1.988815, 5.173895, 12.047105], [4.189552, 3.459638, 12.063331], [6.367757, 1.83873, 12.051543], [8.628613, 0.157719, 11.978986], [8.089011, 4.037366, 12.057534], [6.669982, -0.115202, 10.091927], [0.607378, 0.97299, 10.087271], [8.33324, 2.108455, 10.086169], [2.272245, 3.201177, 10.083905], [9.992947, 4.311563, 10.090843], [8.607797, 0.155303, 8.187362], [2.563354, 1.258232, 8.125188], [1.980114, 5.171187, 8.126744], [4.180058, 3.451447, 8.118591], [6.365376, 1.831207, 8.124509], [2.192789, 3.257382, 6.229728], [9.967579, 4.305363, 5.982446], [6.717665, -0.163031, 6.222658], [0.649369, 1.037505, 6.21505], [8.27863, 2.043315, 6.232664], [2.979882, 0.241315, 16.284552], [8.553424, 5.657586, 16.394623], [5.69472, 0.054251, 16.244603], [5.76263, 2.848497, 16.294446], [5.859722, 5.697881, 16.062241], [4.393599, 1.516174, 18.249723], [7.133002, -1.226292, 18.163359], [4.3998, 7.047818, 18.180617], [7.13228, 4.318293, 18.181516], [4.370562, -1.265531, 18.181373], [5.774319, 2.902541, 0.019776], [5.767672, 5.668862, 0.017869], [2.987006, 0.138204, 0.020386], [8.520171, 5.678749, 0.021819], [5.776264, 0.138758, 0.014396], [7.131333, 4.29461, 1.978029], [4.373338, -1.268144, 1.984648], [4.384019, 1.513179, 1.931331], [7.161855, -1.203375, 1.981966], [4.419167, 7.038964, 1.99131], [8.611797, 5.671812, 3.874155], [5.703262, 0.121868, 3.896666], [0.2523, 0.081411, 3.884691], [5.797702, 5.67492, 4.128429], [2.99342, 0.220601, 3.889134], [2.796785, -0.734757, 13.942312], [7.812887, 6.019745, 14.050647], [4.458011, 1.539496, 14.199442], [3.962736, 5.37678, 13.966859], [6.194498, 3.814941, 13.973201], [4.766796, -0.369335, 12.058065], [6.963181, -2.083808, 12.059909], [3.6181, 7.353795, 12.064096], [5.859841, 5.685329, 12.003526], [2.579375, 1.258685, 12.053125], [3.900182, 5.419674, 10.086618], [6.119948, 3.753255, 10.091036], [2.820216, -0.661119, 10.092222], [7.79873, 5.964782, 10.09055], [4.47114, 1.55139, 10.086733], [5.844481, 5.688707, 8.185906], [8.082003, 4.02657, 8.125634], [4.753512, -0.359912, 8.128837], [6.946927, -2.080842, 8.120578], [3.60307, 7.355681, 8.123196], [7.723563, 6.020532, 6.22551], [4.442846, 1.537645, 5.984455], [3.950736, 5.367714, 6.224332], [6.171214, 3.803231, 6.215328], [2.757775, -0.722909, 6.23323]]}}, {"cell": "Σ5(100) twist boundary with one Ta", "site": "in place of one Pd, 0.0 Å from site 4, 12 neighbours at 2.71–2.76 Å and the next at 3.86", "energy_from_the_grain_eV": 0.141, "k_mesh": [4, 4, 2], "energy_eV": -701527.5834424155, "stress_GPa": [[1.9515, 0.0, -0.0], [0.0, 1.9515, 0.0], [-0.0, 0.0, -0.4641]], "total_site_moment_bohr_magnetons": 0.0, "start_made_by": "relaxation in the learned potential PET-OMat", "start_angstrom": {"symbols": ["Pd", "Pd", "Pd", "Pd", "Pd", "Pd", "Pd", "Pd", "Pd", "Pd", "Pd", "Pd", "Pd", "Pd", "Pd", "Pd", "Pd", "Pd", "Pd", "Pd", "Pd", "Pd", "Pd", "Pd", "Pd", "Pd", "Pd", "Pd", "Pd", "Pd", "Pd", "Pd", "Pd", "Pd", "Pd", "Pd", "Pd", "Pd", "Pd", "Pd", "Pd", "Pd", "Pd", "Pd", "Pd", "Pd", "Pd", "Pd", "Pd", "Pd", "Pd", "Pd", "Pd", "Pd", "Pd", "Ta", "Pd", "Pd", "Pd", "Pd", "Pd", "Pd", "Pd", "Pd", "Pd", "Pd", "Pd", "Pd", "Pd", "Pd", "Pd", "Pd", "Pd", "Pd", "Pd", "Pd", "Pd", "Pd", "Pd", "Pd", "Pd", "Pd", "Pd", "Pd", "Pd", "Pd", "Pd", "Pd", "Pd", "Pd", "Pd", "Pd", "Pd", "Pd", "Pd", "Pd", "Pd", "Pd", "Pd", "Pd"], "cell": [[8.290332, -2.763444, 0.0], [2.763444, 8.290332, 0.0], [0.0, 0.0, 20.149965]], "positions": [[8.585813, 2.974666, 16.307832], [3.128558, 2.956493, 16.314656], [2.988964, 5.692621, 16.307832], [0.27101, 0.095772, 16.307832], [8.573578, 0.153497, 16.059469], [9.9553, 4.298663, 18.275805], [4.456878, 4.291185, 18.19971], [7.184377, 1.506753, 18.19971], [1.672446, 1.563686, 18.19971], [1.657874, 4.280133, 18.206461], [0.293922, 0.163348, 0.021965], [8.573578, 0.153497, 0.013434], [8.562901, 2.90709, 0.021965], [3.066053, 2.905494, -0.017783], [3.05654, 5.669709, 0.021965], [1.64469, 1.543412, 1.978833], [1.642553, 4.266391, 1.983408], [9.9553, 4.298663, 1.926192], [4.436605, 4.318941, 1.978833], [7.212133, 1.527026, 1.978833], [3.112747, 2.924418, 3.885435], [2.961329, 5.657043, 3.889231], [5.817611, 2.850883, 3.885435], [8.573578, 0.153497, 4.1256], [8.550235, 3.002302, 3.889231], [8.245869, 2.042131, 13.958892], [2.167912, 3.229264, 13.94409], [9.9553, 4.298663, 14.196469], [6.688911, -0.158826, 13.94409], [0.610954, 1.028307, 13.958892], [1.946197, 5.157019, 12.05698], [4.140366, 3.438094, 12.052572], [6.331287, 1.823265, 12.052572], [8.573578, 0.153497, 11.985919], [8.050212, 4.017434, 12.05698], [6.628622, -0.11986, 10.088059], [0.557106, 0.969504, 10.088688], [8.299716, 2.100934, 10.088688], [2.228201, 3.190297, 10.088059], [9.9553, 4.298663, 10.092604], [8.573578, 0.153497, 8.187314], [2.524999, 1.250116, 8.123801], [1.949632, 5.159206, 8.124481], [4.143309, 3.438632, 8.123801], [6.331825, 1.820322, 8.123801], [2.166565, 3.245857, 6.224417], [9.9553, 4.298663, 5.986226], [6.690258, -0.175419, 6.224417], [0.610495, 1.034223, 6.223412], [8.246328, 2.036215, 6.223412], [3.007138, 0.235366, 16.314656], [8.631303, 5.66815, 16.307832], [5.728265, 0.113945, 16.314656], [5.849686, 2.835073, 16.314656], [5.810134, 5.680385, 16.059469], [4.428412, 1.535219, 18.217325], [7.198949, -1.209695, 18.206461], [4.446942, 7.055014, 18.206461], [7.173325, 4.305757, 18.206461], [4.399945, -1.220746, 18.19971], [5.798686, 2.897577, -0.017783], [5.810134, 5.680385, 0.013434], [3.058137, 0.172861, -0.017783], [8.563726, 5.691062, 0.021965], [5.790769, 0.164944, -0.017783], [7.159583, 4.321078, 1.983408], [4.420218, -1.248503, 1.978833], [4.428412, 1.535219, 1.925736], [7.21427, -1.195953, 1.983408], [4.460684, 7.039692, 1.983408], [8.658938, 5.703727, 3.889231], [5.744076, 0.14602, 3.885435], [0.306588, 0.068137, 3.889231], [5.810134, 5.680385, 4.1256], [3.039212, 0.219555, 3.885435], [2.734366, -0.72528, 13.94409], [7.698767, 6.008094, 13.958892], [4.428412, 1.535219, 14.225661], [3.9215, 5.352676, 13.958892], [6.122457, 3.795718, 13.94409], [4.716457, -0.367656, 12.052572], [6.910626, -2.086581, 12.05698], [3.570055, 7.343336, 12.05698], [5.810134, 5.680385, 11.985919], [2.525536, 1.247173, 12.052572], [3.862696, 5.406523, 10.088688], [6.08349, 3.735429, 10.088059], [2.773332, -0.664991, 10.088059], [7.757571, 5.954246, 10.088688], [4.428412, 1.535219, 10.087637], [5.810134, 5.680385, 8.187314], [8.052398, 4.013999, 8.124481], [4.713514, -0.368194, 8.123801], [6.907191, -2.088768, 8.124481], [3.567869, 7.346771, 8.124481], [7.692852, 6.007635, 6.223412], [4.428412, 1.535219, 5.98149], [3.927415, 5.353136, 6.223412], [6.13905, 3.797066, 6.224417], [2.717773, -0.726628, 6.224417]]}, "relaxed_by_dft_angstrom": {"symbols": ["Pd", "Pd", "Pd", "Pd", "Pd", "Pd", "Pd", "Pd", "Pd", "Pd", "Pd", "Pd", "Pd", "Pd", "Pd", "Pd", "Pd", "Pd", "Pd", "Pd", "Pd", "Pd", "Pd", "Pd", "Pd", "Pd", "Pd", "Pd", "Pd", "Pd", "Pd", "Pd", "Pd", "Pd", "Pd", "Pd", "Pd", "Pd", "Pd", "Pd", "Pd", "Pd", "Pd", "Pd", "Pd", "Pd", "Pd", "Pd", "Pd", "Pd", "Pd", "Pd", "Pd", "Pd", "Pd", "Ta", "Pd", "Pd", "Pd", "Pd", "Pd", "Pd", "Pd", "Pd", "Pd", "Pd", "Pd", "Pd", "Pd", "Pd", "Pd", "Pd", "Pd", "Pd", "Pd", "Pd", "Pd", "Pd", "Pd", "Pd", "Pd", "Pd", "Pd", "Pd", "Pd", "Pd", "Pd", "Pd", "Pd", "Pd", "Pd", "Pd", "Pd", "Pd", "Pd", "Pd", "Pd", "Pd", "Pd", "Pd"], "cell": [[8.290332, -2.763444, 0.0], [2.763444, 8.290332, 0.0], [0.0, 0.0, 20.149965]], "positions": [[8.585813, 2.974666, 16.307832], [3.128558, 2.956493, 16.314656], [2.988964, 5.692621, 16.307832], [0.27101, 0.095772, 16.307832], [8.573578, 0.153497, 16.059469], [9.9553, 4.298663, 18.275805], [4.456878, 4.291185, 18.19971], [7.184377, 1.506753, 18.19971], [1.672446, 1.563686, 18.19971], [1.657874, 4.280133, 18.206461], [0.293922, 0.163348, 0.021965], [8.573578, 0.153497, 0.013434], [8.562901, 2.90709, 0.021965], [3.066054, 2.905494, -0.017783], [3.056541, 5.669709, 0.021965], [1.64469, 1.543412, 1.978833], [1.642553, 4.266391, 1.983408], [9.9553, 4.298663, 1.926192], [4.436605, 4.318941, 1.978833], [7.212133, 1.527026, 1.978833], [3.112747, 2.924418, 3.885435], [2.961329, 5.657043, 3.889231], [5.817611, 2.850883, 3.885435], [8.573578, 0.153497, 4.1256], [8.550235, 3.002302, 3.889231], [8.245869, 2.042131, 13.958892], [2.167912, 3.229264, 13.94409], [9.9553, 4.298663, 14.196469], [6.688911, -0.158826, 13.94409], [0.610954, 1.028307, 13.958892], [1.946197, 5.157019, 12.05698], [4.140366, 3.438094, 12.052572], [6.331287, 1.823265, 12.052572], [8.573578, 0.153497, 11.985919], [8.050212, 4.017434, 12.05698], [6.628622, -0.11986, 10.088059], [0.557107, 0.969504, 10.088688], [8.299716, 2.100934, 10.088688], [2.228201, 3.190298, 10.088059], [9.9553, 4.298663, 10.092604], [8.573578, 0.153497, 8.187314], [2.524999, 1.250116, 8.123801], [1.949632, 5.159206, 8.124481], [4.143309, 3.438632, 8.123801], [6.331825, 1.820322, 8.123801], [2.166565, 3.245857, 6.224417], [9.9553, 4.298663, 5.986226], [6.690258, -0.175419, 6.224417], [0.610495, 1.034223, 6.223412], [8.246328, 2.036215, 6.223412], [3.007138, 0.235366, 16.314656], [8.631303, 5.66815, 16.307832], [5.728265, 0.113945, 16.314656], [5.849686, 2.835073, 16.314656], [5.810134, 5.680385, 16.059469], [4.428412, 1.535219, 18.217325], [7.198949, -1.209695, 18.206461], [4.446942, 7.055014, 18.206461], [7.173325, 4.305757, 18.206461], [4.399945, -1.220746, 18.19971], [5.798686, 2.897577, -0.017783], [5.810134, 5.680385, 0.013434], [3.058137, 0.172861, -0.017783], [8.563727, 5.691062, 0.021965], [5.79077, 0.164944, -0.017783], [7.159583, 4.321078, 1.983408], [4.420218, -1.248503, 1.978833], [4.428412, 1.535219, 1.925736], [7.21427, -1.195953, 1.983408], [4.460684, 7.039692, 1.983408], [8.658938, 5.703727, 3.889231], [5.744076, 0.14602, 3.885435], [0.306588, 0.068137, 3.889231], [5.810134, 5.680385, 4.1256], [3.039212, 0.219555, 3.885435], [2.734366, -0.72528, 13.94409], [7.698767, 6.008094, 13.958892], [4.428412, 1.535219, 14.225661], [3.9215, 5.352676, 13.958892], [6.122457, 3.795718, 13.94409], [4.716457, -0.367656, 12.052572], [6.910626, -2.086581, 12.05698], [3.570055, 7.343336, 12.05698], [5.810134, 5.680385, 11.985919], [2.525536, 1.247173, 12.052572], [3.862696, 5.406524, 10.088688], [6.08349, 3.735429, 10.088059], [2.773333, -0.664991, 10.088059], [7.757571, 5.954246, 10.088688], [4.428412, 1.535219, 10.087637], [5.810134, 5.680385, 8.187314], [8.052398, 4.013999, 8.124481], [4.713514, -0.368194, 8.123801], [6.907191, -2.088768, 8.124481], [3.567869, 7.346771, 8.124481], [7.692852, 6.007635, 6.223412], [4.428412, 1.535219, 5.98149], [3.927415, 5.353136, 6.223412], [6.13905, 3.797066, 6.224417], [2.717773, -0.726628, 6.224417]]}}], "run_times": ["r²SCAN equation of state in the DFT code (1 atoms): 6 s on 16 vCPUs (AMD EPYC).", "vibrations with the learned potential PET-OMat (108 atoms): 68 s on 16 vCPUs (Intel Xeon).", "search for sites, and vibrations, with the learned potential PET-OMat, 4 runs (88 to 108 atoms): 92 to 244 s each on 16 vCPUs (AMD EPYC, Intel Xeon).", "r²SCAN relaxation, 15 runs (88 to 108 atoms): 31 to 669 s each on 16 vCPUs (AMD EPYC, Intel Xeon).", "search for the boundary's structure with the learned potential PET-OMat, 3 runs (88 to 100 atoms): 54 to 67 s each on 16 vCPUs (AMD EPYC, Intel Xeon)."]}